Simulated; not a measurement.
{"material": "P in Co at 400 K", "family": "solutes at the grain boundaries of liners, plugs and other chip metals", "design": {"metal": "Co", "solute": "P", "kelvin": 400}, "subject": "A solute's segregation to high-angle grain boundaries of a metal", "method": "The DFT code: r²SCAN with PAW at 420 eV and Gaussian smearing of 0.2 eV, extrapolated to none, with spin where the host is Co, and a starting spin on solutes that may keep one. One solute lies in a crystal of 96 to 128 atoms, or at one of three high-angle boundaries in a periodic bicrystal of 80 to 112. The learned potential PET-OMat (or PET-MAD, for Ti, and for O and F in Co, Mo and W) picks up to four sites at each, and DFT relaxes them. The boundaries' widths, the harmonic vibrations and the thermal expansion come from such a potential. White and Coghlan's isotherm combines the sites. Each energy is corrected, from DFT's stress, for the strain that the cell would release if the grain could swell or the boundary widen. The boundary's stiffness is the potential's.", "check_against_measurements": {"summary": "No usable free energy of one solute was found measured in any of these metals, so the checks are on others. On fourteen pairs in Cu, Ni, Al, Pt and Nb, the change between two solutes was 0.28 eV off, against 0.46 for predicting no change, and on ten in Fe it was 0.55 against 0.35, mostly since P and S were 1.1 and 0.7 eV too strong, with nearly every large change in the right direction. The measured values were about 0.6 of ours, so the error grows with the strength. Four pairs in hcp metals were checked, which is too few for a verdict. Ca and Y in Mg (−0.37 and −0.25 eV) were near the −0.32 and −0.27 that we derived from single boundaries' profiles (Mouhib 2024, whose own value from the peak is about −0.16, and Robson 2016). Co and Cr in Zr were too strong by 1.2 and 0.5 eV, against tracer diffusion's −0.07 and 0 (Corvalán Moya 2007), and the cause is unchecked. In an as-grown Ru film, which needn't be at equilibrium, one impurity that segregates in our calculation wasn't enriched at the boundaries (Wang and co-workers). Nothing checks the deepest site or the added volume, and the clean boundaries' energies, which the reports print, failed a check against hot metals, by threefold in W and Mo.", "properties": {"free energy of segregation to the boundaries": {"bar": "unchecked", "least_change_taken_as_resolved": "0.7 eV"}}, "failed": {"a clean boundary's energy": "an error in a change of 0.60 in the logarithm, against a bar of 0.30 and 0.50 for predicting no change"}}, "limits": "Three ordered boundaries stand for a polycrystal's. The sites fill independently, so solutes neither attract nor repel one another, beyond their own images 5 to 10 Å away. Whether the solute would dissolve or precipitate isn't tested. A site is set aside if the boundary rebuilds around it and stays so without the solute. In the small cell one grain can slide about 1 Å towards a solute. Such sites are kept, and their number is rough. A solute with no preference comes out near −0.05 eV, since the sites that are counted can make several monolayers. The boundaries in Ti, hcp Co and Au include twins or other boundaries of low energy, since some that are more general rebuild in the potential. r²SCAN in the DFT code gives hcp Co a fault of −75 mJ/m², against a measured 27 (Korner 1983), and magnetises Pd, which is held nonmagnetic here. The causes are unchecked. A solute with spin starts from one state in each cell, and no lower one is sought. In test cells of non-magnetic metals, of which only Cu's had a grain boundary, other starts lowered none by more than 0.13 eV, except Co in Au (0.7 eV). At the twist boundaries of Ti and hcp Co, the k-mesh lacks some of the cell's symmetry along its long axis, which the DFT code may warn of. The effect wasn't measured.", "values": [{"property": "volume that one dissolved atom adds", "value": -0.524, "unit": "Å³"}, {"property": "free energy of segregation to the boundaries", "value": -1.166, "unit": "eV"}, {"property": "segregation energy at the deepest site that was calculated", "value": -1.377, "unit": "eV"}], "free_energy_of_segregation_eV_by_kelvin": {"400": -1.166, "500": -1.135, "600": -1.106, "700": -1.079, "800": -1.054, "900": -1.03}, "report": "Co is fcc here, with a = 3.514 Å and a bulk modulus of 210 GPa, and is ferromagnetic, with 1.95 µB an atom.\nIn the grain, P (in place of one Co, 12 neighbours at 2.49 Å and the next at 3.53) changes the volume by -0.52 Å³, or -5% of one Co atom's. The learned potential PET-OMat relaxed that cell, and r²SCAN relaxed it further.\nThe energy to move one P from the grain to each site, without vibrations, so that a negative one attracts it. The learned potential PET-OMat picked and first relaxed these sites, and r²SCAN in the DFT code relaxed them further wherever its forces asked for that. A site's number names a place in that clean boundary, and is the same for every solute in this metal. Its count can take in other sites that are nearly alike.\n  Σ5(210) tilt, clean 1.48 J/m² at 0 K:\n    -1.38 eV, counted as 7.2 sites/nm² (interstitial, 11 neighbours at 2.14–2.89 Å and the next at 3.52)\n    -1.28 eV, counted as 14.5 sites/nm² (in place of one Co, 0.5 Å from site 1, with like sites only 2.18 Å apart, 9 neighbours at 2.18–2.37 Å and the next at 3.09)\n    -1.01 eV, counted as 0.9 sites/nm² (interstitial, with the grains slid, 9 neighbours at 2.15–2.48 Å and the next at 2.79)\n    Sites set aside, since the metal stayed rebuilt in the potential once the solute was gone: 2.\n  Σ5(310) tilt, clean 1.42 J/m² at 0 K:\n    -1.24 eV, counted as 5.1 sites/nm² (interstitial, 11 neighbours at 2.18–2.80 Å and the next at 3.57)\n    -1.08 eV, counted as 5.1 sites/nm² (in place of one Co, 0.0 Å from site 1, 10 neighbours at 2.33–2.53 Å and the next at 3.36)\n    -1.06 eV, counted as 10.2 sites/nm² (in place of one Co, 0.1 Å from site 3, with like sites only 2.21 Å apart, 10 neighbours at 2.19–2.72 Å and the next at 3.28)\n  Σ5(100) twist, clean 1.22 J/m² at 0 K:\n    -0.78 eV, counted as 9.7 sites/nm² (in place of one Co, with the grains slid, 9 neighbours at 2.25–2.38 Å and the next at 3.16)\n    -0.58 eV, counted as 3.2 sites/nm² (interstitial, 9 neighbours at 2.14–2.44 Å and the next at 2.95)\n    -0.57 eV, counted as 9.7 sites/nm² (interstitial, with the grains slid, 9 neighbours at 2.16–2.43 Å and the next at 2.96)\nTo the three boundaries together, at 400 K and a quarter of a monolayer, the free energy of segregation is -1.17 eV. It would be -1.25 without the vibrations and thermal expansion, which are the learned potential's, on the structures that it relaxed.\nThe isotherm gives every solute a lone atom's energy, even on neighbouring sites. If only every second one could fill where like sites are marked as close, and no site but those listed, the free energy would be -1.13 eV.", "cells": [{"cell": "clean grain", "dft_version": "0.2.0", "k_mesh": [6, 6, 6], "energy_eV": -554207.6411889852, "stress_GPa": [[0.1289, 0.0, -0.0], [0.0, 0.1289, 0.0], [-0.0, 0.0, 0.1289]], "total_site_moment_bohr_magnetons": 210.28, "start_made_by": "the ideal lattice", "start_angstrom": {"symbols": ["Co", "Co", "Co", "Co", "Co", "Co", "Co", "Co", "Co", "Co", "Co", "Co", "Co", "Co", "Co", "Co", "Co", "Co", "Co", "Co", "Co", "Co", "Co", "Co", "Co", "Co", "Co", "Co", "Co", "Co", "Co", "Co", "Co", "Co", "Co", "Co", "Co", "Co", "Co", "Co", "Co", "Co", "Co", "Co", "Co", "Co", "Co", "Co", "Co", "Co", "Co", "Co", "Co", "Co", "Co", "Co", "Co", "Co", "Co", "Co", "Co", "Co", "Co", "Co", "Co", "Co", "Co", "Co", "Co", "Co", "Co", "Co", "Co", "Co", "Co", "Co", "Co", "Co", "Co", "Co", "Co", "Co", "Co", "Co", "Co", "Co", "Co", "Co", "Co", "Co", "Co", "Co", "Co", "Co", "Co", "Co", "Co", "Co", "Co", "Co", "Co", "Co", "Co", "Co", "Co", "Co", "Co", "Co"], "cell": [[10.5414, 0.0, 0.0], [0.0, 10.5414, 0.0], [0.0, 0.0, 10.5414]], "positions": [[0.0, 0.0, 0.0], [0.0, 1.7569, 1.7569], [1.7569, 0.0, 1.7569], [1.7569, 1.7569, 0.0], [0.0, 0.0, 3.5138], [0.0, 1.7569, 5.2707], [1.7569, 0.0, 5.2707], [1.7569, 1.7569, 3.5138], [0.0, 0.0, 7.0276], [0.0, 1.7569, 8.7845], [1.7569, 0.0, 8.7845], [1.7569, 1.7569, 7.0276], [0.0, 3.5138, 0.0], [0.0, 5.2707, 1.7569], [1.7569, 3.5138, 1.7569], [1.7569, 5.2707, 0.0], [0.0, 3.5138, 3.5138], [0.0, 5.2707, 5.2707], [1.7569, 3.5138, 5.2707], [1.7569, 5.2707, 3.5138], [0.0, 3.5138, 7.0276], [0.0, 5.2707, 8.7845], [1.7569, 3.5138, 8.7845], [1.7569, 5.2707, 7.0276], [0.0, 7.0276, 0.0], [0.0, 8.7845, 1.7569], [1.7569, 7.0276, 1.7569], [1.7569, 8.7845, 0.0], [0.0, 7.0276, 3.5138], [0.0, 8.7845, 5.2707], [1.7569, 7.0276, 5.2707], [1.7569, 8.7845, 3.5138], [0.0, 7.0276, 7.0276], [0.0, 8.7845, 8.7845], [1.7569, 7.0276, 8.7845], [1.7569, 8.7845, 7.0276], [3.5138, 0.0, 0.0], [3.5138, 1.7569, 1.7569], [5.2707, 0.0, 1.7569], [5.2707, 1.7569, 0.0], [3.5138, 0.0, 3.5138], [3.5138, 1.7569, 5.2707], [5.2707, 0.0, 5.2707], [5.2707, 1.7569, 3.5138], [3.5138, 0.0, 7.0276], [3.5138, 1.7569, 8.7845], [5.2707, 0.0, 8.7845], [5.2707, 1.7569, 7.0276], [3.5138, 3.5138, 0.0], [3.5138, 5.2707, 1.7569], [5.2707, 3.5138, 1.7569], [5.2707, 5.2707, 0.0], [3.5138, 3.5138, 3.5138], [3.5138, 5.2707, 5.2707], [5.2707, 3.5138, 5.2707], [5.2707, 5.2707, 3.5138], [3.5138, 3.5138, 7.0276], [3.5138, 5.2707, 8.7845], [5.2707, 3.5138, 8.7845], [5.2707, 5.2707, 7.0276], [3.5138, 7.0276, 0.0], [3.5138, 8.7845, 1.7569], [5.2707, 7.0276, 1.7569], [5.2707, 8.7845, 0.0], [3.5138, 7.0276, 3.5138], [3.5138, 8.7845, 5.2707], [5.2707, 7.0276, 5.2707], [5.2707, 8.7845, 3.5138], [3.5138, 7.0276, 7.0276], [3.5138, 8.7845, 8.7845], [5.2707, 7.0276, 8.7845], [5.2707, 8.7845, 7.0276], [7.0276, 0.0, 0.0], [7.0276, 1.7569, 1.7569], [8.7845, 0.0, 1.7569], [8.7845, 1.7569, 0.0], [7.0276, 0.0, 3.5138], [7.0276, 1.7569, 5.2707], [8.7845, 0.0, 5.2707], [8.7845, 1.7569, 3.5138], [7.0276, 0.0, 7.0276], [7.0276, 1.7569, 8.7845], [8.7845, 0.0, 8.7845], [8.7845, 1.7569, 7.0276], [7.0276, 3.5138, 0.0], [7.0276, 5.2707, 1.7569], [8.7845, 3.5138, 1.7569], [8.7845, 5.2707, 0.0], [7.0276, 3.5138, 3.5138], [7.0276, 5.2707, 5.2707], [8.7845, 3.5138, 5.2707], [8.7845, 5.2707, 3.5138], [7.0276, 3.5138, 7.0276], [7.0276, 5.2707, 8.7845], [8.7845, 3.5138, 8.7845], [8.7845, 5.2707, 7.0276], [7.0276, 7.0276, 0.0], [7.0276, 8.7845, 1.7569], [8.7845, 7.0276, 1.7569], [8.7845, 8.7845, 0.0], [7.0276, 7.0276, 3.5138], [7.0276, 8.7845, 5.2707], [8.7845, 7.0276, 5.2707], [8.7845, 8.7845, 3.5138], [7.0276, 7.0276, 7.0276], [7.0276, 8.7845, 8.7845], [8.7845, 7.0276, 8.7845], [8.7845, 8.7845, 7.0276]]}, "relaxed_by_dft_angstrom": {"symbols": ["Co", "Co", "Co", "Co", "Co", "Co", "Co", "Co", "Co", "Co", "Co", "Co", "Co", "Co", "Co", "Co", "Co", "Co", "Co", "Co", "Co", "Co", "Co", "Co", "Co", "Co", "Co", "Co", "Co", "Co", "Co", "Co", "Co", "Co", "Co", "Co", "Co", "Co", "Co", "Co", "Co", "Co", "Co", "Co", "Co", "Co", "Co", "Co", "Co", "Co", "Co", "Co", "Co", "Co", "Co", "Co", "Co", "Co", "Co", "Co", "Co", "Co", "Co", "Co", "Co", "Co", "Co", "Co", "Co", "Co", "Co", "Co", "Co", "Co", "Co", "Co", "Co", "Co", "Co", "Co", "Co", "Co", "Co", "Co", "Co", "Co", "Co", "Co", "Co", "Co", "Co", "Co", "Co", "Co", "Co", "Co", "Co", "Co", "Co", "Co", "Co", "Co", "Co", "Co", "Co", "Co", "Co", "Co"], "cell": [[10.5414, 0.0, 0.0], [0.0, 10.5414, 0.0], [0.0, 0.0, 10.5414]], "positions": [[0.0, 0.0, 0.0], [0.0, 1.7569, 1.7569], [1.7569, 0.0, 1.7569], [1.7569, 1.7569, 0.0], [0.0, 0.0, 3.5138], [0.0, 1.7569, 5.2707], [1.7569, 0.0, 5.2707], [1.7569, 1.7569, 3.5138], [0.0, 0.0, 7.0276], [0.0, 1.7569, 8.7845], [1.7569, 0.0, 8.7845], [1.7569, 1.7569, 7.0276], [0.0, 3.5138, 0.0], [0.0, 5.2707, 1.7569], [1.7569, 3.5138, 1.7569], [1.7569, 5.2707, 0.0], [0.0, 3.5138, 3.5138], [0.0, 5.2707, 5.2707], [1.7569, 3.5138, 5.2707], [1.7569, 5.2707, 3.5138], [0.0, 3.5138, 7.0276], [0.0, 5.2707, 8.7845], [1.7569, 3.5138, 8.7845], [1.7569, 5.2707, 7.0276], [0.0, 7.0276, 0.0], [0.0, 8.7845, 1.7569], [1.7569, 7.0276, 1.7569], [1.7569, 8.7845, 0.0], [0.0, 7.0276, 3.5138], [0.0, 8.7845, 5.2707], [1.7569, 7.0276, 5.2707], [1.7569, 8.7845, 3.5138], [0.0, 7.0276, 7.0276], [0.0, 8.7845, 8.7845], [1.7569, 7.0276, 8.7845], [1.7569, 8.7845, 7.0276], [3.5138, 0.0, 0.0], [3.5138, 1.7569, 1.7569], [5.2707, 0.0, 1.7569], [5.2707, 1.7569, 0.0], [3.5138, 0.0, 3.5138], [3.5138, 1.7569, 5.2707], [5.2707, 0.0, 5.2707], [5.2707, 1.7569, 3.5138], [3.5138, 0.0, 7.0276], [3.5138, 1.7569, 8.7845], [5.2707, 0.0, 8.7845], [5.2707, 1.7569, 7.0276], [3.5138, 3.5138, 0.0], [3.5138, 5.2707, 1.7569], [5.2707, 3.5138, 1.7569], [5.2707, 5.2707, 0.0], [3.5138, 3.5138, 3.5138], [3.5138, 5.2707, 5.2707], [5.2707, 3.5138, 5.2707], [5.2707, 5.2707, 3.5138], [3.5138, 3.5138, 7.0276], [3.5138, 5.2707, 8.7845], [5.2707, 3.5138, 8.7845], [5.2707, 5.2707, 7.0276], [3.5138, 7.0276, 0.0], [3.5138, 8.7845, 1.7569], [5.2707, 7.0276, 1.7569], [5.2707, 8.7845, 0.0], [3.5138, 7.0276, 3.5138], [3.5138, 8.7845, 5.2707], [5.2707, 7.0276, 5.2707], [5.2707, 8.7845, 3.5138], [3.5138, 7.0276, 7.0276], [3.5138, 8.7845, 8.7845], [5.2707, 7.0276, 8.7845], [5.2707, 8.7845, 7.0276], [7.0276, 0.0, 0.0], [7.0276, 1.7569, 1.7569], [8.7845, 0.0, 1.7569], [8.7845, 1.7569, 0.0], [7.0276, 0.0, 3.5138], [7.0276, 1.7569, 5.2707], [8.7845, 0.0, 5.2707], [8.7845, 1.7569, 3.5138], [7.0276, 0.0, 7.0276], [7.0276, 1.7569, 8.7845], [8.7845, 0.0, 8.7845], [8.7845, 1.7569, 7.0276], [7.0276, 3.5138, 0.0], [7.0276, 5.2707, 1.7569], [8.7845, 3.5138, 1.7569], [8.7845, 5.2707, 0.0], [7.0276, 3.5138, 3.5138], [7.0276, 5.2707, 5.2707], [8.7845, 3.5138, 5.2707], [8.7845, 5.2707, 3.5138], [7.0276, 3.5138, 7.0276], [7.0276, 5.2707, 8.7845], [8.7845, 3.5138, 8.7845], [8.7845, 5.2707, 7.0276], [7.0276, 7.0276, 0.0], [7.0276, 8.7845, 1.7569], [8.7845, 7.0276, 1.7569], [8.7845, 8.7845, 0.0], [7.0276, 7.0276, 3.5138], [7.0276, 8.7845, 5.2707], [8.7845, 7.0276, 5.2707], [8.7845, 8.7845, 3.5138], [7.0276, 7.0276, 7.0276], [7.0276, 8.7845, 8.7845], [8.7845, 7.0276, 8.7845], [8.7845, 8.7845, 7.0276]]}}, {"cell": "grain with one P", "site": "in place of one Co, 12 neighbours at 2.49 Å and the next at 3.53", "energy_from_the_grain_eV": 0.0, "dft_version": "0.2.0", "k_mesh": [6, 6, 6], "energy_eV": -549835.2643575759, "stress_GPa": [[0.2228, -0.0, -0.0], [-0.0, 0.2228, 0.0], [-0.0, 0.0, 0.2228]], "total_site_moment_bohr_magnetons": 207.83, "start_made_by": "relaxation in the learned potential PET-OMat", "start_angstrom": {"symbols": ["P", "Co", "Co", "Co", "Co", "Co", "Co", "Co", "Co", "Co", "Co", "Co", "Co", "Co", "Co", "Co", "Co", "Co", "Co", "Co", "Co", "Co", "Co", "Co", "Co", "Co", "Co", "Co", "Co", "Co", "Co", "Co", "Co", "Co", "Co", "Co", "Co", "Co", "Co", "Co", "Co", "Co", "Co", "Co", "Co", "Co", "Co", "Co", "Co", "Co", "Co", "Co", "Co", "Co", "Co", "Co", "Co", "Co", "Co", "Co", "Co", "Co", "Co", "Co", "Co", "Co", "Co", "Co", "Co", "Co", "Co", "Co", "Co", "Co", "Co", "Co", "Co", "Co", "Co", "Co", "Co", "Co", "Co", "Co", "Co", "Co", "Co", "Co", "Co", "Co", "Co", "Co", "Co", "Co", "Co", "Co", "Co", "Co", "Co", "Co", "Co", "Co", "Co", "Co", "Co", "Co", "Co", "Co"], "cell": [[10.5414, 0.0, 0.0], [0.0, 10.5414, 0.0], [0.0, 0.0, 10.5414]], "positions": [[0.001141, 0.002503, 0.005775], [0.001141, 1.763885, 1.767157], [1.762524, 0.002503, 1.767157], [1.762524, 1.763885, 0.005775], [0.001141, 0.002503, 3.534864], [0.001141, 1.761292, 5.276475], [1.75993, 0.002503, 5.276475], [1.759029, 1.76039, 3.519738], [0.001141, 0.002503, 7.018086], [0.001141, 1.763885, 8.785793], [1.762524, 0.002503, 8.785793], [1.759029, 1.76039, 7.033212], [0.001141, 3.531592, 0.005775], [0.001141, 5.273203, 1.764564], [1.759029, 3.516466, 1.763662], [1.75993, 5.273203, 0.005775], [0.001141, 3.50465, 3.507922], [0.001141, 5.273203, 5.276475], [1.755435, 3.516594, 5.276475], [1.755435, 5.273203, 3.519866], [0.001141, 3.50465, 7.045029], [0.001141, 5.273203, 8.788386], [1.759029, 3.516466, 8.789288], [1.755435, 5.273203, 7.033084], [0.001141, 7.014814, 0.005775], [0.001141, 8.782521, 1.767157], [1.759029, 7.02994, 1.763662], [1.762524, 8.782521, 0.005775], [0.001141, 7.041757, 3.507922], [0.001141, 8.785114, 5.276475], [1.755435, 7.029812, 5.276475], [1.759029, 8.786016, 3.519738], [0.001141, 7.041757, 7.045029], [0.001141, 8.782521, 8.785793], [1.759029, 7.02994, 8.789288], [1.759029, 8.786016, 7.033212], [3.53023, 0.002503, 0.005775], [3.515104, 1.76039, 1.763662], [5.271841, 0.002503, 1.764564], [5.271841, 1.761292, 0.005775], [3.503288, 0.002503, 3.507922], [3.515232, 1.756797, 5.276475], [5.271841, 0.002503, 5.276475], [5.271841, 1.756797, 3.519866], [3.503288, 0.002503, 7.045029], [3.515104, 1.76039, 8.789288], [5.271841, 0.002503, 8.788386], [5.271841, 1.756797, 7.033084], [3.503288, 3.50465, 0.005775], [3.515232, 5.273203, 1.760069], [5.271841, 3.516594, 1.760069], [5.271841, 5.273203, 0.005775], [3.515744, 3.517106, 3.520378], [3.514532, 5.273203, 5.276475], [5.271841, 3.515894, 5.276475], [5.271841, 5.273203, 3.519166], [3.515744, 3.517106, 7.032572], [3.515232, 5.273203, 8.792882], [5.271841, 3.516594, 8.792882], [5.271841, 5.273203, 7.033785], [3.503288, 7.041757, 0.005775], [3.515104, 8.786016, 1.763662], [5.271841, 7.029812, 1.760069], [5.271841, 8.785114, 0.005775], [3.515744, 7.0293, 3.520378], [3.515232, 8.78961, 5.276475], [5.271841, 7.030513, 5.276475], [5.271841, 8.78961, 3.519866], [3.515744, 7.0293, 7.032572], [3.515104, 8.786016, 8.789288], [5.271841, 7.029812, 8.792882], [5.271841, 8.78961, 7.033084], [7.013452, 0.002503, 0.005775], [7.028579, 1.76039, 1.763662], [8.781159, 0.002503, 1.767157], [8.781159, 1.763885, 0.005775], [7.040395, 0.002503, 3.507922], [7.028451, 1.756797, 5.276475], [8.783752, 0.002503, 5.276475], [8.784654, 1.76039, 3.519738], [7.040395, 0.002503, 7.045029], [7.028579, 1.76039, 8.789288], [8.781159, 0.002503, 8.785793], [8.784654, 1.76039, 7.033212], [7.040395, 3.50465, 0.005775], [7.028451, 5.273203, 1.760069], [8.784654, 3.516466, 1.763662], [8.783752, 5.273203, 0.005775], [7.027939, 3.517106, 3.520378], [7.029151, 5.273203, 5.276475], [8.788248, 3.516594, 5.276475], [8.788248, 5.273203, 3.519866], [7.027939, 3.517106, 7.032572], [7.028451, 5.273203, 8.792882], [8.784654, 3.516466, 8.789288], [8.788248, 5.273203, 7.033084], [7.040395, 7.041757, 0.005775], [7.028579, 8.786016, 1.763662], [8.784654, 7.02994, 1.763662], [8.781159, 8.782521, 0.005775], [7.027939, 7.0293, 3.520378], [7.028451, 8.78961, 5.276475], [8.788248, 7.029812, 5.276475], [8.784654, 8.786016, 3.519738], [7.027939, 7.0293, 7.032572], [7.028579, 8.786016, 8.789288], [8.784654, 7.02994, 8.789288], [8.784654, 8.786016, 7.033212]]}, "relaxed_by_dft_angstrom": {"symbols": ["P", "Co", "Co", "Co", "Co", "Co", "Co", "Co", "Co", "Co", "Co", "Co", "Co", "Co", "Co", "Co", "Co", "Co", "Co", "Co", "Co", "Co", "Co", "Co", "Co", "Co", "Co", "Co", "Co", "Co", "Co", "Co", "Co", "Co", "Co", "Co", "Co", "Co", "Co", "Co", "Co", "Co", "Co", "Co", "Co", "Co", "Co", "Co", "Co", "Co", "Co", "Co", "Co", "Co", "Co", "Co", "Co", "Co", "Co", "Co", "Co", "Co", "Co", "Co", "Co", "Co", "Co", "Co", "Co", "Co", "Co", "Co", "Co", "Co", "Co", "Co", "Co", "Co", "Co", "Co", "Co", "Co", "Co", "Co", "Co", "Co", "Co", "Co", "Co", "Co", "Co", "Co", "Co", "Co", "Co", "Co", "Co", "Co", "Co", "Co", "Co", "Co", "Co", "Co", "Co", "Co", "Co", "Co"], "cell": [[10.5414, 0.0, 0.0], [0.0, 10.5414, 0.0], [0.0, 0.0, 10.5414]], "positions": [[0.001141, 0.002503, 0.005775], [0.001141, 1.761451, 1.764723], [1.760089, 0.002503, 1.764723], [1.760089, 1.761451, 0.005775], [0.001141, 0.002503, 3.534282], [0.001141, 1.761932, 5.276475], [1.76057, 0.002503, 5.276475], [1.758907, 1.760269, 3.51865], [0.001141, 0.002503, 7.018668], [0.001141, 1.761451, 8.788228], [1.760089, 0.002503, 8.788228], [1.758907, 1.760269, 7.0343], [0.001141, 3.53101, 0.005775], [0.001141, 5.273203, 1.765204], [1.758907, 3.515378, 1.763541], [1.76057, 5.273203, 0.005775], [0.001141, 3.50881, 3.512082], [0.001141, 5.273203, 5.276475], [1.756968, 3.517055, 5.276475], [1.756968, 5.273203, 3.520327], [0.001141, 3.50881, 7.040869], [0.001141, 5.273203, 8.787746], [1.758907, 3.515378, 8.789409], [1.756968, 5.273203, 7.032623], [0.001141, 7.015396, 0.005775], [0.001141, 8.784956, 1.764723], [1.758907, 7.031028, 1.763541], [1.760089, 8.784956, 0.005775], [0.001141, 7.037597, 3.512082], [0.001141, 8.784474, 5.276475], [1.756968, 7.029351, 5.276475], [1.758907, 8.786137, 3.51865], [0.001141, 7.037597, 7.040869], [0.001141, 8.784956, 8.788228], [1.758907, 7.031028, 8.789409], [1.758907, 8.786137, 7.0343], [3.529649, 0.002503, 0.005775], [3.514017, 1.760269, 1.763541], [5.271841, 0.002503, 1.765204], [5.271841, 1.761932, 0.005775], [3.507448, 0.002503, 3.512082], [3.515694, 1.75833, 5.276475], [5.271841, 0.002503, 5.276475], [5.271841, 1.75833, 3.520327], [3.507448, 0.002503, 7.040869], [3.514017, 1.760269, 8.789409], [5.271841, 0.002503, 8.787746], [5.271841, 1.75833, 7.032623], [3.507448, 3.50881, 0.005775], [3.515694, 5.273203, 1.761602], [5.271841, 3.517055, 1.761602], [5.271841, 5.273203, 0.005775], [3.51512, 3.516482, 3.519754], [3.514678, 5.273203, 5.276475], [5.271841, 3.51604, 5.276475], [5.271841, 5.273203, 3.519312], [3.51512, 3.516482, 7.033196], [3.515694, 5.273203, 8.791348], [5.271841, 3.517055, 8.791348], [5.271841, 5.273203, 7.033638], [3.507448, 7.037597, 0.005775], [3.514017, 8.786137, 1.763541], [5.271841, 7.029351, 1.761602], [5.271841, 8.784474, 0.005775], [3.51512, 7.029924, 3.519754], [3.515694, 8.788076, 5.276475], [5.271841, 7.030366, 5.276475], [5.271841, 8.788076, 3.520327], [3.51512, 7.029924, 7.033196], [3.514017, 8.786137, 8.789409], [5.271841, 7.029351, 8.791348], [5.271841, 8.788076, 7.032623], [7.014034, 0.002503, 0.005775], [7.029666, 1.760269, 1.763541], [8.783594, 0.002503, 1.764723], [8.783594, 1.761451, 0.005775], [7.036235, 0.002503, 3.512082], [7.027989, 1.75833, 5.276475], [8.783113, 0.002503, 5.276475], [8.784775, 1.760269, 3.51865], [7.036235, 0.002503, 7.040869], [7.029666, 1.760269, 8.789409], [8.783594, 0.002503, 8.788228], [8.784775, 1.760269, 7.0343], [7.036235, 3.50881, 0.005775], [7.027989, 5.273203, 1.761602], [8.784775, 3.515378, 1.763541], [8.783113, 5.273203, 0.005775], [7.028562, 3.516482, 3.519754], [7.029004, 5.273203, 5.276475], [8.786714, 3.517055, 5.276475], [8.786714, 5.273203, 3.520327], [7.028562, 3.516482, 7.033196], [7.027989, 5.273203, 8.791348], [8.784775, 3.515378, 8.789409], [8.786714, 5.273203, 7.032623], [7.036235, 7.037597, 0.005775], [7.029666, 8.786137, 1.763541], [8.784775, 7.031028, 1.763541], [8.783594, 8.784956, 0.005775], [7.028562, 7.029924, 3.519754], [7.027989, 8.788076, 5.276475], [8.786714, 7.029351, 5.276475], [8.784775, 8.786137, 3.51865], [7.028562, 7.029924, 7.033196], [7.029666, 8.786137, 8.789409], [8.784775, 7.031028, 8.789409], [8.784775, 8.786137, 7.0343]]}}, {"cell": "clean Σ5(210) tilt boundary", "dft_version": "0.2.0", "k_mesh": [5, 4, 2], "energy_eV": -451566.4246210194, "stress_GPa": [[1.6314, -0.0106, 0.0351], [-0.0106, 3.216, 0.0229], [0.0351, 0.0229, 0.1059]], "total_site_moment_bohr_magnetons": 171.86, "start_made_by": "relaxation in the learned potential PET-OMat", "start_angstrom": {"symbols": ["Co", "Co", "Co", "Co", "Co", "Co", "Co", "Co", "Co", "Co", "Co", "Co", "Co", "Co", "Co", "Co", "Co", "Co", "Co", "Co", "Co", "Co", "Co", "Co", "Co", "Co", "Co", "Co", "Co", "Co", "Co", "Co", "Co", "Co", "Co", "Co", "Co", "Co", "Co", "Co", "Co", "Co", "Co", "Co", "Co", "Co", "Co", "Co", "Co", "Co", "Co", "Co", "Co", "Co", "Co", "Co", "Co", "Co", "Co", "Co", "Co", "Co", "Co", "Co", "Co", "Co", "Co", "Co", "Co", "Co", "Co", "Co", "Co", "Co", "Co", "Co", "Co", "Co", "Co", "Co", "Co", "Co", "Co", "Co", "Co", "Co", "Co", "Co"], "cell": [[7.0276, 0.0, 0.0], [0.0, 7.857096, -0.0], [-1.7569, -0.78571, 17.805987]], "positions": [[1.753147, 3.133728, 14.070207], [3.510207, 4.693011, 14.590036], [1.753363, 6.259583, 15.442981], [1.753302, 3.944539, 16.295298], [3.510115, 5.486709, 17.005949], [5.267083, -0.78548, 17.817278], [1.753352, 1.585137, 0.82262], [3.510165, 3.127307, 1.533271], [3.510104, 0.812263, 2.385587], [1.75326, 2.378835, 3.238532], [3.510319, 3.938118, 3.758361], [1.752694, 5.520577, 12.975297], [1.753119, 3.137698, 11.877654], [3.509909, 4.696283, 11.354159], [3.509965, 2.325697, 10.513047], [1.753144, 3.947771, 9.649158], [1.753283, 1.571649, 8.914284], [3.510322, 3.124075, 8.17941], [1.753502, 4.74615, 7.315522], [1.753558, 2.375563, 6.474409], [3.510348, 3.934149, 5.950914], [3.510773, 1.551269, 4.853271], [3.510047, 7.062276, 14.070207], [5.267107, 0.764463, 14.590036], [3.510263, 2.331036, 15.442981], [3.510202, 0.015991, 16.295298], [5.267015, 1.558161, 17.005949], [-0.003617, 3.143068, 17.817278], [3.510252, 5.513685, 0.82262], [5.267065, 7.055855, 1.533271], [5.267004, 4.740811, 2.385587], [3.51016, 6.307383, 3.238532], [5.267219, 0.00957, 3.758361], [3.509594, 1.59203, 12.975297], [3.510019, 7.066245, 11.877654], [5.266809, 0.767735, 11.354159], [5.266865, 6.254244, 10.513047], [3.510044, 0.019223, 9.649158], [3.510183, 5.500197, 8.914284], [5.267222, 7.052623, 8.17941], [3.510402, 0.817602, 7.315522], [3.510458, 6.304111, 6.474409], [5.267248, 0.005601, 5.950914], [5.267673, 5.479817, 4.853271], [5.266947, 3.133728, 14.070207], [-0.003593, 4.693011, 14.590036], [5.267163, 6.259583, 15.442981], [5.267102, 3.944539, 16.295298], [-0.003685, 5.486709, 17.005949], [1.753283, -0.78548, 17.817278], [5.267152, 1.585137, 0.82262], [-0.003635, 3.127307, 1.533271], [-0.003696, 0.812263, 2.385587], [5.26706, 2.378835, 3.238532], [-0.003481, 3.938118, 3.758361], [5.266494, 5.520577, 12.975297], [5.266919, 3.137698, 11.877654], [-0.003891, 4.696283, 11.354159], [-0.003835, 2.325697, 10.513047], [5.266944, 3.947771, 9.649158], [5.267083, 1.571649, 8.914284], [-0.003478, 3.124075, 8.17941], [5.267302, 4.74615, 7.315522], [5.267358, 2.375563, 6.474409], [-0.003452, 3.934149, 5.950914], [-0.003027, 1.551269, 4.853271], [-0.003753, 7.062276, 14.070207], [1.753307, 0.764463, 14.590036], [-0.003537, 2.331036, 15.442981], [-0.003598, 0.015991, 16.295298], [1.753215, 1.558161, 17.005949], [3.510183, 3.143068, 17.817278], [-0.003548, 5.513685, 0.82262], [1.753265, 7.055855, 1.533271], [1.753204, 4.740811, 2.385587], [-0.00364, 6.307383, 3.238532], [1.753419, 0.00957, 3.758361], [-0.004206, 1.59203, 12.975297], [-0.003781, 7.066245, 11.877654], [1.753009, 0.767735, 11.354159], [1.753065, 6.254244, 10.513047], [-0.003756, 0.019223, 9.649158], [-0.003617, 5.500197, 8.914284], [1.753422, 7.052623, 8.17941], [-0.003398, 0.817602, 7.315522], [-0.003342, 6.304111, 6.474409], [1.753448, 0.005601, 5.950914], [1.753873, 5.479817, 4.853271]]}, "relaxed_by_dft_angstrom": {"symbols": ["Co", "Co", "Co", "Co", "Co", "Co", "Co", "Co", "Co", "Co", "Co", "Co", "Co", "Co", "Co", "Co", "Co", "Co", "Co", "Co", "Co", "Co", "Co", "Co", "Co", "Co", "Co", "Co", "Co", "Co", "Co", "Co", "Co", "Co", "Co", "Co", "Co", "Co", "Co", "Co", "Co", "Co", "Co", "Co", "Co", "Co", "Co", "Co", "Co", "Co", "Co", "Co", "Co", "Co", "Co", "Co", "Co", "Co", "Co", "Co", "Co", "Co", "Co", "Co", "Co", "Co", "Co", "Co", "Co", "Co", "Co", "Co", "Co", "Co", "Co", "Co", "Co", "Co", "Co", "Co", "Co", "Co", "Co", "Co", "Co", "Co", "Co", "Co"], "cell": [[7.0276, 0.0, 0.0], [0.0, 7.857096, 0.0], [-1.7569, -0.78571, 17.805987]], "positions": [[1.753403, 3.126752, 14.063715], [3.510309, 4.68473, 14.605615], [1.753304, 6.254845, 15.459917], [1.75337, 3.94184, 16.287407], [3.510266, 5.491234, 17.007361], [5.267083, -0.78548, 17.817278], [1.753201, 1.580612, 0.821207], [3.510097, 3.130007, 1.541161], [3.510163, 0.817001, 2.368651], [1.753158, 2.387116, 3.222953], [3.510063, 3.945094, 3.764853], [1.753025, 5.52484, 12.976732], [1.752983, 3.131037, 11.879602], [3.509924, 4.687573, 11.351225], [3.509956, 2.321942, 10.498071], [1.753191, 3.946679, 9.653115], [1.753283, 1.571649, 8.914284], [3.510276, 3.125167, 8.175454], [1.753511, 4.749904, 7.330497], [1.753543, 2.384273, 6.477343], [3.510484, 3.940809, 5.948966], [3.510442, 1.547006, 4.851836], [3.510303, 7.0553, 14.063715], [5.267209, 0.756182, 14.605615], [3.510204, 2.326297, 15.459917], [3.51027, 0.013292, 16.287407], [5.267166, 1.562686, 17.007361], [-0.003617, 3.143068, 17.817278], [3.510101, 5.50916, 0.821207], [5.266997, 7.058555, 1.541161], [5.267063, 4.745549, 2.368651], [3.510058, 6.315664, 3.222953], [5.266963, 0.016546, 3.764853], [3.509925, 1.596292, 12.976732], [3.509883, 7.059585, 11.879602], [5.266824, 0.759025, 11.351225], [5.266856, 6.25049, 10.498071], [3.510091, 0.018131, 9.653115], [3.510183, 5.500197, 8.914284], [5.267176, 7.053715, 8.175454], [3.510411, 0.821356, 7.330497], [3.510443, 6.312821, 6.477343], [5.267384, 0.012261, 5.948966], [5.267342, 5.475554, 4.851836], [5.267203, 3.126752, 14.063715], [-0.003491, 4.68473, 14.605615], [5.267104, 6.254845, 15.459917], [5.26717, 3.94184, 16.287407], [-0.003534, 5.491234, 17.007361], [1.753283, -0.78548, 17.817278], [5.267001, 1.580612, 0.821207], [-0.003703, 3.130007, 1.541161], [-0.003637, 0.817001, 2.368651], [5.266958, 2.387116, 3.222953], [-0.003737, 3.945094, 3.764853], [5.266825, 5.52484, 12.976732], [5.266783, 3.131037, 11.879602], [-0.003876, 4.687573, 11.351225], [-0.003844, 2.321942, 10.498071], [5.266991, 3.946679, 9.653115], [5.267083, 1.571649, 8.914284], [-0.003524, 3.125167, 8.175454], [5.267311, 4.749904, 7.330497], [5.267343, 2.384273, 6.477343], [-0.003316, 3.940809, 5.948966], [-0.003358, 1.547006, 4.851836], [-0.003497, 7.0553, 14.063715], [1.753409, 0.756182, 14.605615], [-0.003596, 2.326297, 15.459917], [-0.00353, 0.013292, 16.287407], [1.753366, 1.562686, 17.007361], [3.510183, 3.143068, 17.817278], [-0.003699, 5.50916, 0.821207], [1.753197, 7.058555, 1.541161], [1.753263, 4.745549, 2.368651], [-0.003742, 6.315664, 3.222953], [1.753163, 0.016546, 3.764853], [-0.003875, 1.596292, 12.976732], [-0.003917, 7.059585, 11.879602], [1.753024, 0.759025, 11.351225], [1.753056, 6.25049, 10.498071], [-0.003709, 0.018131, 9.653115], [-0.003617, 5.500197, 8.914284], [1.753376, 7.053715, 8.175454], [-0.003389, 0.821356, 7.330497], [-0.003357, 6.312821, 6.477343], [1.753584, 0.012261, 5.948966], [1.753542, 5.475554, 4.851836]]}}, {"cell": "Σ5(210) tilt boundary with one P", "site": "interstitial, 11 neighbours at 2.14–2.89 Å and the next at 3.52", "energy_from_the_grain_eV": -1.377, "dft_version": "0.2.0", "k_mesh": [5, 4, 2], "energy_eV": -452326.9297741523, "stress_GPa": [[0.0111, -0.0141, -0.0069], [-0.0141, 1.5269, 0.0012], [-0.0069, 0.0012, -1.8453]], "total_site_moment_bohr_magnetons": 170.12, "start_made_by": "relaxation in the learned potential PET-OMat", "start_angstrom": {"symbols": ["Co", "Co", "Co", "Co", "Co", "Co", "Co", "Co", "Co", "Co", "Co", "Co", "Co", "Co", "Co", "Co", "Co", "Co", "Co", "Co", "Co", "Co", "Co", "Co", "Co", "Co", "Co", "Co", "Co", "Co", "Co", "Co", "Co", "Co", "Co", "Co", "Co", "Co", "Co", "Co", "Co", "Co", "Co", "Co", "Co", "Co", "Co", "Co", "Co", "Co", "Co", "Co", "Co", "Co", "Co", "Co", "Co", "Co", "Co", "Co", "Co", "Co", "Co", "Co", "Co", "Co", "Co", "Co", "Co", "Co", "Co", "Co", "Co", "Co", "Co", "Co", "Co", "Co", "Co", "Co", "Co", "Co", "Co", "Co", "Co", "Co", "Co", "Co", "P"], "cell": [[7.0276, 0.0, 0.0], [0.0, 7.857096, 0.0], [-1.7569, -0.78571, 17.805987]], "positions": [[1.757108, 3.116148, 14.066381], [3.51569, 4.669193, 14.595106], [1.760835, 6.239952, 15.448736], [1.757587, 3.935711, 16.279143], [3.516639, 5.485889, 16.994508], [5.269822, -0.791086, 17.789309], [1.759195, 1.556721, 0.72195], [3.529242, 3.133417, 1.503888], [3.530156, 0.808065, 2.332004], [1.760707, 2.316989, 2.971712], [3.583008, 3.98031, 3.725465], [1.760357, 5.51489, 12.981318], [1.760005, 3.12255, 11.891503], [3.514146, 4.679991, 11.372346], [3.525266, 2.313583, 10.543197], [1.760032, 3.944162, 9.672789], [1.760159, 1.546638, 9.034752], [3.531117, 3.132814, 8.226202], [1.759181, 4.776026, 7.361096], [1.760355, 2.316503, 6.749593], [3.583445, 3.981599, 6.00366], [3.491869, 1.569693, 4.859952], [3.518611, 7.037025, 14.066298], [5.274429, 0.73922, 14.586937], [3.513696, 2.313473, 15.445031], [3.516133, 0.005552, 16.267788], [5.269234, 1.555941, 16.974836], [0.003721, 3.137418, 17.808643], [3.511542, 5.51643, 0.800755], [5.274304, 7.065231, 1.521676], [5.273949, 4.762715, 2.308916], [3.531836, 6.33716, 3.197993], [5.273313, 0.036749, 3.766911], [3.522688, 1.591964, 12.991825], [3.522261, 7.041362, 11.895514], [5.272796, 0.749577, 11.395773], [5.272122, 6.244506, 10.515946], [3.524238, 0.016414, 9.69268], [3.511334, 5.509997, 8.945489], [5.274359, 7.063853, 8.20439], [3.532748, 0.815783, 7.380836], [3.531437, 6.339534, 6.512597], [5.273436, 0.036527, 5.957845], [5.273455, 5.483924, 4.859128], [5.277722, 3.114743, 14.081139], [0.004824, 4.67174, 14.599702], [5.273999, 6.238576, 15.449252], [5.277073, 3.937657, 16.284294], [0.004174, 5.487905, 16.996631], [1.764485, -0.791208, 17.790617], [5.274501, 1.580189, 0.787391], [-0.008774, 3.133235, 1.503905], [-0.009344, 0.807569, 2.333208], [5.273599, 2.371195, 3.185651], [-0.061563, 3.979504, 3.72477], [5.27386, 5.509801, 12.983888], [5.274208, 3.128178, 11.910645], [0.005175, 4.680357, 11.371772], [-0.005409, 2.312875, 10.544443], [5.274019, 3.9543, 9.703306], [5.273971, 1.574223, 8.962558], [-0.010441, 3.132334, 8.226484], [5.274577, 4.773317, 7.403524], [5.273154, 2.372306, 6.526052], [-0.06307, 3.9792, 6.003272], [0.02843, 1.568788, 4.859189], [0.002891, 7.032503, 14.056851], [1.759988, 0.740666, 14.578251], [0.007133, 2.312009, 15.457568], [0.004426, -0.00245, 16.248659], [1.765336, 1.55481, 16.976654], [3.516699, 3.146481, 17.782676], [0.009055, 5.517132, 0.803241], [1.760074, 7.069386, 1.526304], [1.76064, 4.76425, 2.349982], [-0.011264, 6.337875, 3.201922], [1.761291, 0.010509, 3.76025], [-0.002244, 1.589809, 12.994635], [-0.002223, 7.041022, 11.889073], [1.760113, 0.737825, 11.427716], [1.761245, 6.24769, 10.517375], [-0.003775, 0.017563, 9.690412], [0.008903, 5.510539, 8.946339], [1.760171, 7.068466, 8.20319], [-0.012531, 0.816274, 7.378414], [-0.01146, 6.339409, 6.509253], [1.760879, 0.010888, 5.969216], [1.761831, 5.568325, 4.858075], [1.760392, 3.309236, 4.866456]]}, "relaxed_by_dft_angstrom": {"symbols": ["Co", "Co", "Co", "Co", "Co", "Co", "Co", "Co", "Co", "Co", "Co", "Co", "Co", "Co", "Co", "Co", "Co", "Co", "Co", "Co", "Co", "Co", "Co", "Co", "Co", "Co", "Co", "Co", "Co", "Co", "Co", "Co", "Co", "Co", "Co", "Co", "Co", "Co", "Co", "Co", "Co", "Co", "Co", "Co", "Co", "Co", "Co", "Co", "Co", "Co", "Co", "Co", "Co", "Co", "Co", "Co", "Co", "Co", "Co", "Co", "Co", "Co", "Co", "Co", "Co", "Co", "Co", "Co", "Co", "Co", "Co", "Co", "Co", "Co", "Co", "Co", "Co", "Co", "Co", "Co", "Co", "Co", "Co", "Co", "Co", "Co", "Co", "Co", "P"], "cell": [[7.0276, 0.0, 0.0], [0.0, 7.857096, 0.0], [-1.7569, -0.78571, 17.805987]], "positions": [[1.757394, 3.114332, 14.069181], [3.517141, 4.668218, 14.589873], [1.760539, 6.239594, 15.446839], [1.75958, 3.93452, 16.283588], [3.517134, 5.48381, 16.996038], [5.269349, -0.792533, 17.792229], [1.760261, 1.565761, 0.739902], [3.531278, 3.132001, 1.51027], [3.527104, 0.814047, 2.340113], [1.759817, 2.327888, 2.986915], [3.580448, 3.982911, 3.719499], [1.760149, 5.510469, 12.980139], [1.761765, 3.120615, 11.892274], [3.515469, 4.67778, 11.360285], [3.522437, 2.309798, 10.543937], [1.759607, 3.939916, 9.67245], [1.759984, 1.547977, 9.024496], [3.534038, 3.125683, 8.223479], [1.760369, 4.774941, 7.3523], [1.760761, 2.315921, 6.755493], [3.586213, 3.976476, 6.009296], [3.478427, 1.550852, 4.85987], [3.517307, 7.038896, 14.066777], [5.277098, 0.736808, 14.5888], [3.516244, 2.311471, 15.443569], [3.516721, 0.004879, 16.272808], [5.270305, 1.552702, 16.978273], [0.003877, 3.138026, 17.801763], [3.514014, 5.517348, 0.798654], [5.273906, 7.068964, 1.5219], [5.274107, 4.764795, 2.325535], [3.532107, 6.33609, 3.211351], [5.274115, 0.049084, 3.765935], [3.519991, 1.58733, 12.992744], [3.519387, 7.042719, 11.896353], [5.272913, 0.744182, 11.393765], [5.273617, 6.24308, 10.518517], [3.52487, 0.0083, 9.688588], [3.51371, 5.50597, 8.948155], [5.274255, 7.063009, 8.20467], [3.530337, 0.815297, 7.375115], [3.534496, 6.332897, 6.495705], [5.273691, 0.04731, 5.959565], [5.273981, 5.504301, 4.852331], [5.277158, 3.115372, 14.076962], [0.003867, 4.668614, 14.595135], [5.273937, 6.23909, 15.447434], [5.274968, 3.934638, 16.287221], [0.003468, 5.486464, 16.995145], [1.764926, -0.792477, 17.792208], [5.274014, 1.581131, 0.790503], [-0.010782, 3.131971, 1.509731], [-0.006632, 0.813706, 2.340127], [5.274179, 2.370997, 3.202369], [-0.0601, 3.98275, 3.7192], [5.273931, 5.508738, 12.983602], [5.271833, 3.121599, 11.903586], [0.00413, 4.676404, 11.362446], [-0.002407, 2.309609, 10.546124], [5.274344, 3.949819, 9.69765], [5.274043, 1.56928, 8.963689], [-0.013671, 3.125129, 8.222981], [5.274021, 4.777039, 7.389093], [5.273747, 2.365666, 6.518645], [-0.065506, 3.976459, 6.009118], [0.041973, 1.550714, 4.860159], [0.003252, 7.033713, 14.059293], [1.757312, 0.737745, 14.584912], [0.00441, 2.312193, 15.453719], [0.003727, -0.00192, 16.259303], [1.764059, 1.552538, 16.978853], [3.516887, 3.142984, 17.783737], [0.006539, 5.518131, 0.799839], [1.76032, 7.069226, 1.522687], [1.760149, 4.769508, 2.356292], [-0.011439, 6.335636, 3.211751], [1.760384, 0.010137, 3.752797], [0.000343, 1.589527, 12.991678], [0.000804, 7.044561, 11.891804], [1.761097, 0.738322, 11.409688], [1.760222, 6.244312, 10.518205], [-0.004627, 0.009475, 9.6867], [0.006543, 5.506115, 8.948273], [1.760136, 7.067298, 8.202072], [-0.009916, 0.815564, 7.373856], [-0.013696, 6.332862, 6.494571], [1.760395, 0.003094, 5.970097], [1.761388, 5.628819, 4.8562], [1.760261, 3.350128, 4.877829]]}}, {"cell": "Σ5(210) tilt boundary with one P", "site": "in place of one Co, 0.5 Å from site 1, with like sites only 2.18 Å apart, 9 neighbours at 2.18–2.37 Å and the next at 3.09", "energy_from_the_grain_eV": -1.278, "dft_version": "0.2.0", "k_mesh": [5, 4, 2], "energy_eV": -447195.3043784529, "stress_GPa": [[1.3673, -0.0093, -0.0022], [-0.0093, 3.3136, -1.1731], [-0.0022, -1.1731, 1.422]], "total_site_moment_bohr_magnetons": 169.44, "start_made_by": "relaxation in the learned potential PET-OMat", "start_angstrom": {"symbols": ["Co", "Co", "Co", "Co", "Co", "Co", "Co", "Co", "Co", "Co", "Co", "Co", "Co", "Co", "Co", "Co", "Co", "Co", "Co", "Co", "Co", "Co", "Co", "Co", "Co", "Co", "Co", "Co", "Co", "Co", "Co", "Co", "Co", "Co", "Co", "Co", "Co", "Co", "Co", "Co", "Co", "Co", "Co", "Co", "Co", "Co", "Co", "Co", "Co", "Co", "Co", "Co", "Co", "Co", "Co", "Co", "Co", "Co", "Co", "Co", "Co", "Co", "Co", "Co", "Co", "Co", "Co", "Co", "Co", "Co", "Co", "Co", "Co", "Co", "Co", "Co", "Co", "Co", "P", "Co", "Co", "Co", "Co", "Co", "Co", "Co", "Co", "Co"], "cell": [[7.0276, 0.0, 0.0], [0.0, 7.857096, 0.0], [-1.7569, -0.78571, 17.805987]], "positions": [[1.820173, 3.388539, 14.001417], [3.509859, 4.91676, 14.645144], [1.703007, 6.465157, 15.39704], [1.747208, 4.126958, 16.27781], [3.509793, 5.67706, 16.978255], [5.273573, -0.632761, 17.784966], [1.752177, 1.714442, 0.797142], [3.510809, 3.259421, 1.541914], [3.508507, 0.93037, 2.344036], [1.750489, 2.477471, 3.232172], [3.50851, 4.020986, 3.774889], [1.80795, 5.669986, 12.969097], [1.835642, 2.900604, 11.839515], [3.510921, 4.589438, 11.446608], [3.509773, 1.922834, 10.542181], [1.773009, 3.749823, 9.689567], [1.730634, 1.370782, 8.949515], [3.511528, 2.920554, 8.221716], [1.74881, 4.568646, 7.336363], [1.744869, 2.21431, 6.543441], [3.5114, 3.772905, 5.967107], [3.50998, 1.511829, 4.854037], [3.508392, 7.242281, 14.021416], [5.288618, 0.975942, 14.589852], [3.509686, 2.520594, 15.455524], [3.509545, 0.192752, 16.244068], [5.275684, 1.73144, 16.994502], [-0.004375, 3.300912, 17.824272], [3.51274, 5.65396, 0.818605], [5.267183, 7.18783, 1.532324], [5.2648, 4.863724, 2.366798], [3.509583, 6.405759, 3.258111], [5.26199, 0.111493, 3.750504], [3.510433, 1.603268, 13.01624], [3.510052, 7.112037, 11.79417], [5.54932, 0.48873, 11.777802], [5.240151, 6.047323, 10.469541], [3.510959, -0.211941, 9.563356], [3.510917, 5.294338, 8.92653], [5.292621, 6.875034, 8.176569], [3.512114, 0.652207, 7.302656], [3.511367, 6.151804, 6.513709], [5.276534, -0.143652, 5.93058], [5.259495, 5.418752, 4.864071], [5.198904, 3.388767, 14.000478], [-0.004696, 4.884779, 14.537937], [5.314549, 6.46579, 15.396891], [5.271655, 4.126948, 16.278795], [-0.004742, 5.657988, 16.986164], [1.745134, -0.633046, 17.784639], [5.266614, 1.717883, 0.804864], [-0.005567, 3.257544, 1.539326], [-0.00327, 0.928359, 2.346989], [5.268564, 2.478587, 3.238493], [-0.003349, 4.031807, 3.764783], [5.212683, 5.671638, 12.969162], [5.184667, 2.899293, 11.838374], [-0.003766, 4.379313, 11.531617], [-0.002706, 2.121391, 10.517395], [5.249692, 3.750486, 9.689706], [5.290746, 1.370553, 8.951805], [-0.003137, 2.947944, 8.211689], [5.273731, 4.568417, 7.335753], [5.277285, 2.214246, 6.542025], [-0.001258, 3.771172, 5.946383], [-0.002697, 1.498297, 4.857418], [-0.003217, 7.357222, 13.798931], [1.730757, 0.976839, 14.59178], [-0.004882, 2.561094, 15.46817], [-0.004463, 0.17767, 16.193865], [1.743349, 1.731908, 16.995746], [3.509384, 3.300522, 17.805183], [-0.007717, 5.653266, 0.822117], [1.751955, 7.182754, 1.53463], [1.754591, 4.864574, 2.368631], [-0.004432, 6.411217, 3.27277], [1.756793, 0.110449, 3.753162], [-0.003439, 1.991794, 13.086111], [-0.00336, 6.570043, 11.753741], [1.470776, 0.488929, 11.778795], [1.781127, 6.046279, 10.468937], [-0.002229, -0.182135, 9.718388], [-0.00359, 5.291246, 8.940816], [1.728987, 6.874461, 8.176775], [-0.003554, 0.629559, 7.358764], [-0.003373, 6.140322, 6.496266], [1.747448, -0.142761, 5.933004], [1.761508, 5.421354, 4.86576]]}, "relaxed_by_dft_angstrom": {"symbols": ["Co", "Co", "Co", "Co", "Co", "Co", "Co", "Co", "Co", "Co", "Co", "Co", "Co", "Co", "Co", "Co", "Co", "Co", "Co", "Co", "Co", "Co", "Co", "Co", "Co", "Co", "Co", "Co", "Co", "Co", "Co", "Co", "Co", "Co", "Co", "Co", "Co", "Co", "Co", "Co", "Co", "Co", "Co", "Co", "Co", "Co", "Co", "Co", "Co", "Co", "Co", "Co", "Co", "Co", "Co", "Co", "Co", "Co", "Co", "Co", "Co", "Co", "Co", "Co", "Co", "Co", "Co", "Co", "Co", "Co", "Co", "Co", "Co", "Co", "Co", "Co", "Co", "Co", "P", "Co", "Co", "Co", "Co", "Co", "Co", "Co", "Co", "Co"], "cell": [[7.0276, 0.0, 0.0], [0.0, 7.857096, 0.0], [-1.7569, -0.78571, 17.805987]], "positions": [[1.82067, 3.379951, 13.992384], [3.510206, 4.911627, 14.651123], [1.718099, 6.451402, 15.386029], [1.749997, 4.116047, 16.270693], [3.510254, 5.662684, 16.981827], [5.271851, -0.64267, 17.78587], [1.752818, 1.709451, 0.786009], [3.508453, 3.249555, 1.533421], [3.50718, 0.91586, 2.340378], [1.753698, 2.462094, 3.234369], [3.511645, 4.008217, 3.777021], [1.82386, 5.650224, 12.969608], [1.816177, 2.902457, 11.826793], [3.510241, 4.576816, 11.459587], [3.510163, 1.960149, 10.547779], [1.774646, 3.777965, 9.67957], [1.735082, 1.383671, 8.970472], [3.509995, 2.942994, 8.216327], [1.751024, 4.590681, 7.33055], [1.741498, 2.229229, 6.562485], [3.509624, 3.785061, 5.969468], [3.509613, 1.507847, 4.879706], [3.510584, 7.260642, 14.011864], [5.291044, 0.972345, 14.574916], [3.510261, 2.504852, 15.428124], [3.50994, 0.185456, 16.244834], [5.272839, 1.722353, 16.98697], [-0.003722, 3.294959, 17.820988], [3.510949, 5.646176, 0.811851], [5.267373, 7.179464, 1.528862], [5.266291, 4.847577, 2.358579], [3.510942, 6.390425, 3.249572], [5.264029, 0.091949, 3.758981], [3.509673, 1.617903, 13.014327], [3.509949, 7.143095, 11.789103], [5.563833, 0.479036, 11.796852], [5.232721, 6.064773, 10.464026], [3.510106, -0.189289, 9.581409], [3.510371, 5.311894, 8.914533], [5.290856, 6.893555, 8.177444], [3.510468, 0.671793, 7.316294], [3.510165, 6.173195, 6.517931], [5.275876, -0.121335, 5.939423], [5.263173, 5.425265, 4.881008], [5.200106, 3.380033, 13.993238], [-0.003253, 4.883143, 14.562232], [5.302873, 6.451445, 15.386617], [5.270601, 4.116206, 16.272025], [-0.003421, 5.648152, 16.986709], [1.748636, -0.642943, 17.785811], [5.267622, 1.712694, 0.803833], [-0.00217, 3.248285, 1.531686], [-0.000837, 0.915731, 2.345389], [5.266285, 2.463077, 3.234972], [-0.005593, 4.011457, 3.770766], [5.196266, 5.650241, 12.96973], [5.20372, 2.902047, 11.827781], [-0.004441, 4.385853, 11.45938], [-0.003996, 2.121143, 10.530746], [5.245182, 3.777735, 9.679709], [5.284942, 1.383847, 8.970258], [-0.003733, 2.964362, 8.221172], [5.269471, 4.590018, 7.329811], [5.278839, 2.229258, 6.561066], [-0.002882, 3.787046, 5.955977], [-0.003031, 1.504646, 4.878344], [-0.003243, 7.317547, 13.822337], [1.729627, 0.972648, 14.574898], [-0.003476, 2.550654, 15.456071], [-0.003064, 0.166256, 16.192581], [1.747745, 1.723023, 16.988141], [3.510349, 3.291366, 17.803524], [-0.004424, 5.646679, 0.814468], [1.752939, 7.176889, 1.529291], [1.753649, 4.8488, 2.365225], [-0.004811, 6.393809, 3.257819], [1.756127, 0.087653, 3.760484], [-0.003446, 1.975336, 13.101218], [-0.003832, 6.549508, 11.751964], [1.456076, 0.479426, 11.794788], [1.787145, 6.064991, 10.464216], [-0.004404, -0.173655, 9.712094], [-0.004033, 5.309978, 8.926246], [1.728984, 6.893773, 8.177931], [-0.003973, 0.646469, 7.378504], [-0.003412, 6.161107, 6.507067], [1.744449, -0.120914, 5.940765], [1.757214, 5.423247, 4.881914]]}}, {"cell": "Σ5(210) tilt boundary with one P", "site": "interstitial, with the grains slid, 9 neighbours at 2.15–2.48 Å and the next at 2.79", "energy_from_the_grain_eV": -1.01, "dft_version": "0.2.0", "k_mesh": [5, 4, 2], "energy_eV": -452326.6029472623, "stress_GPa": [[-0.5861, -0.0436, 0.0186], [-0.0436, 1.0556, 1.7437], [0.0186, 1.7437, -0.6498]], "total_site_moment_bohr_magnetons": 170.86, "start_made_by": "relaxation in the learned potential PET-OMat", "start_angstrom": {"symbols": ["Co", "Co", "Co", "Co", "Co", "Co", "Co", "Co", "Co", "Co", "Co", "Co", "Co", "Co", "Co", "Co", "Co", "Co", "Co", "Co", "Co", "Co", "Co", "Co", "Co", "Co", "Co", "Co", "Co", "Co", "Co", "Co", "Co", "Co", "Co", "Co", "Co", "Co", "Co", "Co", "Co", "Co", "Co", "Co", "Co", "Co", "Co", "Co", "Co", "Co", "Co", "Co", "Co", "Co", "Co", "Co", "Co", "Co", "Co", "Co", "Co", "Co", "Co", "Co", "Co", "Co", "Co", "Co", "Co", "Co", "Co", "Co", "Co", "Co", "Co", "Co", "Co", "Co", "Co", "Co", "Co", "Co", "Co", "Co", "Co", "Co", "Co", "Co", "P"], "cell": [[7.0276, 0.0, 0.0], [0.0, 7.857096, 0.0], [-1.7569, -0.78571, 17.805987]], "positions": [[1.756163, 3.122767, 14.281823], [3.533895, 4.628453, 13.796676], [1.750968, 5.486791, 15.424987], [1.747343, 3.286225, 16.507683], [3.522978, 4.843721, 17.090988], [5.265415, -1.430866, 17.991237], [1.746031, 0.987071, 0.975562], [3.532983, 2.584555, 1.757275], [3.518118, 0.219275, 2.461111], [1.782894, 1.857651, 3.234057], [3.497546, 3.387249, 4.075005], [1.749005, 6.155557, 12.9152], [1.758752, 3.838283, 12.035971], [3.516288, 5.387927, 11.319596], [3.531598, 3.018771, 10.506529], [1.808709, 4.622679, 9.708202], [1.776667, 2.253009, 8.91092], [3.468956, 3.688272, 8.13092], [1.654004, 5.54168, 7.321688], [1.952048, 2.624139, 5.927886], [3.417345, 4.55869, 6.06621], [3.43508, 1.056559, 4.808509], [3.54518, 6.98986, 14.26212], [5.262907, 0.722522, 13.779623], [3.475354, 1.638431, 15.414849], [3.611263, -0.673882, 16.548668], [5.26772, 0.962168, 17.095916], [-0.011214, 2.523295, 17.936045], [3.515005, 4.921752, 0.962622], [5.236839, 6.481285, 1.68558], [5.260241, 4.144553, 2.47879], [3.521495, 5.752645, 3.334993], [5.268148, -0.553946, 4.041782], [3.523938, 2.280153, 12.878082], [3.52735, 7.781176, 12.043832], [5.260757, 1.469518, 11.306466], [5.249694, 6.934264, 10.49834], [3.575048, 0.652354, 9.69355], [3.528824, 6.148949, 8.801355], [5.325012, 7.609967, 8.110736], [3.460917, 1.312447, 7.353477], [3.73636, 6.805038, 6.10385], [5.358122, 0.623828, 6.032584], [5.327633, 4.981788, 4.810668], [5.261655, 3.054522, 14.302597], [-0.030813, 4.622872, 13.807524], [5.26656, 5.584619, 15.43281], [5.274534, 3.282011, 16.497412], [-0.016902, 4.843983, 17.097868], [1.750854, -1.423016, 17.893604], [5.27468, 1.001417, 0.993022], [-0.015439, 2.55143, 1.687397], [-0.013641, 0.234492, 2.492883], [5.259796, 1.829529, 3.368265], [0.019796, 3.40258, 3.969638], [5.269067, 6.190587, 12.88297], [5.262824, 3.85713, 12.069247], [-0.008672, 5.371066, 11.311502], [-0.022186, 3.008727, 10.553829], [5.216567, 4.583437, 9.715369], [5.250649, 2.225716, 8.795471], [0.034062, 3.817158, 8.371095], [5.333082, 5.256121, 7.361246], [5.04475, 2.876959, 6.114295], [0.055829, 4.038916, 6.166333], [0.135033, 1.178277, 4.821044], [-0.040727, 6.997102, 14.252004], [1.753434, 0.785816, 13.530628], [0.029106, 1.638668, 15.41899], [-0.10853, -0.677934, 16.537132], [1.753908, 1.002984, 17.288684], [3.520214, 2.526468, 17.913584], [-0.010386, 4.908871, 0.96471], [1.775039, 6.475828, 1.678913], [1.761669, 4.16938, 2.474466], [-0.039384, 5.781903, 3.222906], [1.738161, -0.529299, 3.96784], [-0.020624, 2.272402, 12.897058], [-0.021214, 7.777363, 12.018713], [1.760654, 1.471713, 11.20797], [1.766797, 6.932282, 10.575941], [-0.070174, 0.696548, 9.686809], [-0.0228, 6.164225, 8.973092], [1.713395, 7.742315, 8.387252], [0.078992, 1.608273, 7.313478], [-0.201444, 6.554937, 5.891683], [1.695151, 0.096757, 6.17879], [1.631723, 5.107567, 4.81128], [1.752301, -0.102771, 15.447885]]}, "relaxed_by_dft_angstrom": {"symbols": ["Co", "Co", "Co", "Co", "Co", "Co", "Co", "Co", "Co", "Co", "Co", "Co", "Co", "Co", "Co", "Co", "Co", "Co", "Co", "Co", "Co", "Co", "Co", "Co", "Co", "Co", "Co", "Co", "Co", "Co", "Co", "Co", "Co", "Co", "Co", "Co", "Co", "Co", "Co", "Co", "Co", "Co", "Co", "Co", "Co", "Co", "Co", "Co", "Co", "Co", "Co", "Co", "Co", "Co", "Co", "Co", "Co", "Co", "Co", "Co", "Co", "Co", "Co", "Co", "Co", "Co", "Co", "Co", "Co", "Co", "Co", "Co", "Co", "Co", "Co", "Co", "Co", "Co", "Co", "Co", "Co", "Co", "Co", "Co", "Co", "Co", "Co", "Co", "P"], "cell": [[7.0276, 0.0, 0.0], [0.0, 7.857096, 0.0], [-1.7569, -0.78571, 17.805987]], "positions": [[1.760568, 3.153831, 14.294714], [3.545508, 4.648372, 13.774017], [1.749835, 5.442262, 15.418013], [1.743749, 3.26873, 16.523336], [3.517191, 4.825453, 17.089494], [5.26034, -1.450304, 17.988217], [1.742662, 0.981682, 0.969081], [3.529811, 2.573396, 1.74367], [3.526654, 0.216047, 2.478323], [1.782807, 1.843172, 3.246853], [3.490559, 3.376417, 4.061674], [1.749047, 6.154291, 12.892921], [1.75841, 3.850279, 12.036829], [3.514358, 5.401885, 11.302569], [3.524825, 3.029158, 10.519024], [1.787137, 4.62279, 9.700643], [1.779114, 2.246244, 8.929484], [3.47147, 3.712588, 8.143132], [1.642081, 5.510116, 7.302003], [1.934781, 2.648455, 5.904888], [3.420367, 4.578191, 6.066807], [3.448369, 1.071973, 4.79888], [3.548877, 7.008053, 14.270044], [5.261321, 0.735972, 13.764361], [3.456951, 1.666473, 15.409609], [3.611244, -0.68051, 16.561469], [5.270267, 0.948376, 17.102096], [-0.007917, 2.510279, 17.959377], [3.518487, 4.916027, 0.962972], [5.24422, 6.475872, 1.688861], [5.25708, 4.143256, 2.495375], [3.513247, 5.753064, 3.349455], [5.278628, -0.563978, 4.030392], [3.522685, 2.276409, 12.861404], [3.524162, 7.793539, 12.043281], [5.261847, 1.482831, 11.300269], [5.257783, 6.951145, 10.50817], [3.55744, 0.654249, 9.694005], [3.526821, 6.146095, 8.820408], [5.31639, 7.639389, 8.122414], [3.450073, 1.330564, 7.348965], [3.768648, 6.812405, 6.152892], [5.351511, 0.654897, 6.031907], [5.315946, 4.996647, 4.804318], [5.256766, 3.05756, 14.319601], [-0.043847, 4.64339, 13.786629], [5.265906, 5.568866, 15.414195], [5.277351, 3.259885, 16.50843], [-0.012381, 4.825493, 17.099892], [1.756603, -1.434981, 17.91226], [5.278721, 0.999448, 0.983379], [-0.011054, 2.552917, 1.689758], [-0.016662, 0.224518, 2.497625], [5.26976, 1.831676, 3.379645], [0.03044, 3.381908, 3.977033], [5.26634, 6.19309, 12.863594], [5.261568, 3.865335, 12.064818], [-0.009624, 5.385478, 11.305257], [-0.019447, 3.019528, 10.565295], [5.230247, 4.581511, 9.715522], [5.252127, 2.220545, 8.811309], [0.03276, 3.772823, 8.336659], [5.333484, 5.267647, 7.360687], [5.027638, 2.891308, 6.168943], [0.039294, 4.06006, 6.150098], [0.115585, 1.177861, 4.797509], [-0.047495, 7.013599, 14.261787], [1.756202, 0.793754, 13.509621], [0.048588, 1.665728, 15.40989], [-0.108323, -0.692087, 16.554525], [1.754251, 0.975665, 17.303186], [3.519643, 2.515381, 17.935423], [-0.012123, 4.900606, 0.962011], [1.768943, 6.472406, 1.674701], [1.763692, 4.163069, 2.485744], [-0.035486, 5.764114, 3.235915], [1.731733, -0.543028, 3.954248], [-0.020115, 2.271654, 12.886663], [-0.018906, 7.795594, 12.026039], [1.757892, 1.47989, 11.222279], [1.761081, 6.940374, 10.577049], [-0.048416, 0.70063, 9.682463], [-0.028443, 6.159709, 8.972296], [1.71317, 7.707596, 8.352762], [0.098807, 1.563546, 7.291443], [-0.195922, 6.582665, 5.89426], [1.717739, 0.092218, 6.154118], [1.653425, 5.123621, 4.798478], [1.749857, -0.132095, 15.447534]]}}, {"cell": "clean Σ5(310) tilt boundary", "dft_version": "0.2.0", "k_mesh": [5, 4, 2], "energy_eV": -492618.604804432, "stress_GPa": [[0.0488, 0.0481, -0.0132], [0.0481, 1.1617, 0.0395], [-0.0132, 0.0395, 0.5342]], "total_site_moment_bohr_magnetons": 187.54, "start_made_by": "relaxation in the learned potential PET-OMat", "start_angstrom": {"symbols": ["Co", "Co", "Co", "Co", "Co", "Co", "Co", "Co", "Co", "Co", "Co", "Co", "Co", "Co", "Co", "Co", "Co", "Co", "Co", "Co", "Co", "Co", "Co", "Co", "Co", "Co", "Co", "Co", "Co", "Co", "Co", "Co", "Co", "Co", "Co", "Co", "Co", "Co", "Co", "Co", "Co", "Co", "Co", "Co", "Co", "Co", "Co", "Co", "Co", "Co", "Co", "Co", "Co", "Co", "Co", "Co", "Co", "Co", "Co", "Co", "Co", "Co", "Co", "Co", "Co", "Co", "Co", "Co", "Co", "Co", "Co", "Co", "Co", "Co", "Co", "Co", "Co", "Co", "Co", "Co", "Co", "Co", "Co", "Co", "Co", "Co", "Co", "Co", "Co", "Co", "Co", "Co", "Co", "Co", "Co", "Co"], "cell": [[3.5138, 5.555806, 0.0], [-7.0276, 5.555806, 0.0], [0.0, 1.111161, 18.178242]], "positions": [[-2.636704, 10.810594, 14.196378], [-0.879789, 6.961, 14.578898], [-2.636742, 8.63243, 15.111154], [-4.393464, 4.709042, 15.663759], [-6.150515, 6.427801, 16.287619], [-0.879741, 8.071929, 16.793511], [-2.636578, 9.732866, 17.362056], [-4.393451, 5.840292, 17.896879], [-2.637217, 6.413641, 0.308053], [-0.88029, 8.076872, 0.842876], [-2.637127, 9.737809, 1.411421], [-0.880153, 5.826131, 1.917313], [-2.637203, 7.544891, 2.541173], [-0.880126, 9.177308, 3.093778], [-6.150879, 5.292933, 3.626034], [-0.880163, 6.999144, 4.008554], [-2.636998, 7.456499, 13.091003], [-0.879883, 9.191153, 13.092301], [-2.636728, 10.813626, 11.986656], [-0.880039, 6.962441, 11.600728], [-2.63668, 8.631593, 11.071899], [-4.393859, 4.705992, 10.527777], [-2.637061, 6.431985, 9.886999], [-0.880114, 8.075699, 9.394376], [-2.636754, 9.734039, 8.810556], [-4.393606, 5.821948, 8.317933], [-2.636809, 7.547941, 7.677155], [-0.880188, 9.178145, 7.133033], [-6.150629, 5.291491, 6.604204], [-0.88014, 6.996112, 6.218275], [-2.636985, 8.618585, 5.112631], [-4.39367, 4.797433, 5.113929], [0.877096, 5.254789, 14.196378], [-4.393589, 6.961, 14.578898], [0.877058, 3.076624, 15.111154], [-4.393464, 10.264847, 15.663759], [0.877085, 6.427801, 16.287619], [-4.393541, 8.071929, 16.793511], [0.877222, 4.177061, 17.362056], [2.634149, 5.840292, 17.896879], [-6.151017, 6.413641, 0.308053], [-4.39409, 8.076872, 0.842876], [0.876673, 4.182003, 1.411421], [-4.393953, 5.826131, 1.917313], [0.876597, 1.989085, 2.541173], [-4.393926, 9.177308, 3.093778], [0.876721, 5.292933, 3.626034], [-4.393963, 6.999144, 4.008554], [-6.150798, 7.456499, 13.091003], [-4.393683, 9.191153, 13.092301], [0.877072, 5.257821, 11.986656], [-4.393839, 6.962441, 11.600728], [0.87712, 3.075787, 11.071899], [-4.393859, 10.261798, 10.527777], [-6.150861, 6.431985, 9.886999], [-4.393914, 8.075699, 9.394376], [0.877046, 4.178233, 8.810556], [2.633994, 5.821948, 8.317933], [0.876991, 1.992135, 7.677155], [-4.393988, 9.178145, 7.133033], [0.876971, 5.291491, 6.604204], [-4.39394, 6.996112, 6.218275], [0.876815, 3.062779, 5.112631], [2.63393, 4.797433, 5.113929], [-2.636704, 5.254789, 14.196378], [2.634011, 6.961, 14.578898], [-2.636742, 3.076624, 15.111154], [-0.879664, 4.709042, 15.663759], [-2.636715, 6.427801, 16.287619], [-0.879741, 2.516124, 16.793511], [-2.636578, 4.177061, 17.362056], [-0.879651, 5.840292, 17.896879], [0.876583, 6.413641, 0.308053], [-0.88029, 2.521066, 0.842876], [-2.637127, 4.182003, 1.411421], [2.633647, 5.826131, 1.917313], [0.876597, 7.544891, 2.541173], [-0.880126, 3.621503, 3.093778], [-2.637079, 5.292933, 3.626034], [-0.880163, 1.443338, 4.008554], [0.876802, 7.456499, 13.091003], [-0.879883, 3.635347, 13.092301], [-2.636728, 5.257821, 11.986656], [2.633761, 6.962441, 11.600728], [-2.63668, 3.075787, 11.071899], [-0.880059, 4.705992, 10.527777], [0.876739, 6.431985, 9.886999], [-0.880114, 2.519893, 9.394376], [-2.636754, 4.178233, 8.810556], [-0.879806, 5.821948, 8.317933], [0.876991, 7.547941, 7.677155], [-0.880188, 3.62234, 7.133033], [-2.636829, 5.291491, 6.604204], [-0.88014, 1.440306, 6.218275], [-2.636985, 3.062779, 5.112631], [-0.87987, 4.797433, 5.113929]]}, "relaxed_by_dft_angstrom": {"symbols": ["Co", "Co", "Co", "Co", "Co", "Co", "Co", "Co", "Co", "Co", "Co", "Co", "Co", "Co", "Co", "Co", "Co", "Co", "Co", "Co", "Co", "Co", "Co", "Co", "Co", "Co", "Co", "Co", "Co", "Co", "Co", "Co", "Co", "Co", "Co", "Co", "Co", "Co", "Co", "Co", "Co", "Co", "Co", "Co", "Co", "Co", "Co", "Co", "Co", "Co", "Co", "Co", "Co", "Co", "Co", "Co", "Co", "Co", "Co", "Co", "Co", "Co", "Co", "Co", "Co", "Co", "Co", "Co", "Co", "Co", "Co", "Co", "Co", "Co", "Co", "Co", "Co", "Co", "Co", "Co", "Co", "Co", "Co", "Co", "Co", "Co", "Co", "Co", "Co", "Co", "Co", "Co", "Co", "Co", "Co", "Co"], "cell": [[3.5138, 5.555806, 0.0], [-7.0276, 5.555806, 0.0], [0.0, 1.111161, 18.178242]], "positions": [[-2.636446, 10.809522, 14.195969], [-0.879503, 6.940236, 14.581838], [-2.636291, 8.62345, 15.123669], [-4.393398, 4.700156, 15.673595], [-6.150312, 6.422511, 16.290955], [-0.879608, 8.066246, 16.784538], [-2.636683, 9.733011, 17.356532], [-4.393758, 5.841734, 17.901857], [-2.63691, 6.412199, 0.303075], [-0.880185, 8.076727, 0.8484], [-2.63726, 9.743492, 1.420394], [-0.880355, 5.831422, 1.913977], [-2.63727, 7.553777, 2.531337], [-0.880577, 9.186288, 3.081263], [-6.151165, 5.313697, 3.623094], [-0.880422, 7.000217, 4.008963], [-2.636435, 7.434305, 13.09108], [-0.879287, 9.23445, 13.08801], [-2.636367, 10.818494, 11.985196], [-0.879501, 6.948737, 11.59576], [-2.636293, 8.628003, 11.05985], [-4.393476, 4.69969, 10.51775], [-2.636699, 6.430099, 9.886192], [-0.87992, 8.073597, 9.393431], [-2.636948, 9.736141, 8.811501], [-4.393969, 5.823833, 8.31874], [-2.637192, 7.554242, 7.687182], [-0.880575, 9.181736, 7.145081], [-6.151167, 5.305195, 6.609172], [-0.8805, 6.991244, 6.219736], [-2.637581, 8.575288, 5.116922], [-4.394232, 4.819628, 5.113852], [0.877354, 5.253716, 14.195969], [-4.393303, 6.940236, 14.581838], [0.877509, 3.067644, 15.123669], [-4.393398, 10.255962, 15.673595], [0.877288, 6.422511, 16.290955], [-4.393408, 8.066246, 16.784538], [0.877117, 4.177205, 17.356532], [2.633842, 5.841734, 17.901857], [-6.15071, 6.412199, 0.303075], [-4.393985, 8.076727, 0.8484], [0.87654, 4.187686, 1.420394], [-4.394155, 5.831422, 1.913977], [0.87653, 1.997971, 2.531337], [-4.394377, 9.186288, 3.081263], [0.876435, 5.313697, 3.623094], [-4.394222, 7.000217, 4.008963], [-6.150235, 7.434305, 13.09108], [-4.393087, 9.23445, 13.08801], [0.877433, 5.262688, 11.985196], [-4.393301, 6.948737, 11.59576], [0.877507, 3.072197, 11.05985], [-4.393476, 10.255496, 10.51775], [-6.150499, 6.430099, 9.886192], [-4.39372, 8.073597, 9.393431], [0.876852, 4.180335, 8.811501], [2.633631, 5.823833, 8.31874], [0.876608, 1.998436, 7.687182], [-4.394375, 9.181736, 7.145081], [0.876433, 5.305195, 6.609172], [-4.3943, 6.991244, 6.219736], [0.876219, 3.019482, 5.116922], [2.633368, 4.819628, 5.113852], [-2.636446, 5.253716, 14.195969], [2.634297, 6.940236, 14.581838], [-2.636291, 3.067644, 15.123669], [-0.879598, 4.700156, 15.673595], [-2.636512, 6.422511, 16.290955], [-0.879608, 2.51044, 16.784538], [-2.636683, 4.177205, 17.356532], [-0.879958, 5.841734, 17.901857], [0.87689, 6.412199, 0.303075], [-0.880185, 2.520921, 0.8484], [-2.63726, 4.187686, 1.420394], [2.633445, 5.831422, 1.913977], [0.87653, 7.553777, 2.531337], [-0.880577, 3.630482, 3.081263], [-2.637365, 5.313697, 3.623094], [-0.880422, 1.444411, 4.008963], [0.877365, 7.434305, 13.09108], [-0.879287, 3.678644, 13.08801], [-2.636367, 5.262688, 11.985196], [2.634299, 6.948737, 11.59576], [-2.636293, 3.072197, 11.05985], [-0.879676, 4.69969, 10.51775], [0.877101, 6.430099, 9.886192], [-0.87992, 2.517791, 9.393431], [-2.636948, 4.180335, 8.811501], [-0.880169, 5.823833, 8.31874], [0.876608, 7.554242, 7.687182], [-0.880575, 3.62593, 7.145081], [-2.637367, 5.305195, 6.609172], [-0.8805, 1.435438, 6.219736], [-2.637581, 3.019482, 5.116922], [-0.880432, 4.819628, 5.113852]]}}, {"cell": "Σ5(310) tilt boundary with one P", "site": "interstitial, 11 neighbours at 2.18–2.80 Å and the next at 3.57", "energy_from_the_grain_eV": -1.239, "dft_version": "0.2.0", "k_mesh": [5, 4, 2], "energy_eV": -493378.96560324176, "stress_GPa": [[-1.4819, 0.0308, -0.0132], [0.0308, -0.4428, -0.0327], [-0.0132, -0.0327, -1.4828]], "total_site_moment_bohr_magnetons": 185.89, "start_made_by": "relaxation in the learned potential PET-OMat", "start_angstrom": {"symbols": ["Co", "Co", "Co", "Co", "Co", "Co", "Co", "Co", "Co", "Co", "Co", "Co", "Co", "Co", "Co", "Co", "Co", "Co", "Co", "Co", "Co", "Co", "Co", "Co", "Co", "Co", "Co", "Co", "Co", "Co", "Co", "Co", "Co", "Co", "Co", "Co", "Co", "Co", "Co", "Co", "Co", "Co", "Co", "Co", "Co", "Co", "Co", "Co", "Co", "Co", "Co", "Co", "Co", "Co", "Co", "Co", "Co", "Co", "Co", "Co", "Co", "Co", "Co", "Co", "Co", "Co", "Co", "Co", "Co", "Co", "Co", "Co", "Co", "Co", "Co", "Co", "Co", "Co", "Co", "Co", "Co", "Co", "Co", "Co", "Co", "Co", "Co", "Co", "Co", "Co", "Co", "Co", "Co", "Co", "Co", "Co", "P"], "cell": [[3.5138, 5.555806, 0.0], [-7.0276, 5.555806, 0.0], [0.0, 1.111161, 18.178242]], "positions": [[-2.536875, 10.775386, 14.244603], [-0.869783, 6.927724, 14.592695], [-2.615219, 8.603363, 15.152815], [-4.362322, 4.703281, 15.74901], [-6.12167, 6.419665, 16.343734], [-0.884333, 8.059019, 16.817401], [-2.630019, 9.734804, 17.383991], [-4.382348, 5.848421, 17.942974], [-2.635646, 6.414464, 0.328701], [-0.885426, 8.079211, 0.876378], [-2.634541, 9.753788, 1.436937], [-0.884963, 5.834458, 1.94013], [-2.63718, 7.566207, 2.545116], [-0.882633, 9.19991, 3.093422], [-6.152405, 5.330811, 3.629703], [-0.880179, 7.018625, 4.009592], [-2.624147, 7.420452, 13.095536], [-0.840865, 9.184998, 13.092649], [-2.531375, 10.786165, 11.946809], [-0.87061, 6.939471, 11.592575], [-2.61326, 8.61058, 11.039805], [-4.359507, 4.704771, 10.450842], [-2.632932, 6.425064, 9.873087], [-0.88418, 8.068484, 9.369373], [-2.628485, 9.744094, 8.795017], [-4.380587, 5.83476, 8.284626], [-2.636428, 7.560755, 7.67565], [-0.887878, 9.188305, 7.12544], [-6.150109, 5.322169, 6.600562], [-0.888947, 7.001221, 6.208886], [-2.636221, 8.588229, 5.112622], [-4.401883, 4.835627, 5.110654], [0.793231, 5.221634, 14.251022], [-4.397453, 6.942981, 14.59354], [0.889974, 3.052848, 15.164192], [-4.379733, 10.262512, 15.713942], [0.851468, 6.412867, 16.345176], [-4.379553, 8.072578, 16.807724], [0.882926, 4.18139, 17.387396], [2.638684, 5.84506, 17.919808], [-6.137242, 6.421613, 0.338135], [-4.388052, 8.085318, 0.86651], [0.881846, 4.195279, 1.439161], [-4.388983, 5.842113, 1.938995], [0.881143, 2.013644, 2.549782], [-4.389539, 9.200479, 3.088996], [0.884384, 5.328581, 3.628259], [-4.391709, 7.017797, 4.011007], [-6.216715, 7.42296, 13.09481], [-4.426835, 9.0925, 13.091685], [0.789205, 5.23214, 11.939392], [-4.396735, 6.956387, 11.590828], [0.889076, 3.060254, 11.027813], [-4.37909, 10.262988, 10.491306], [-6.120784, 6.432454, 9.843571], [-4.379075, 8.084728, 9.38096], [0.882941, 4.188734, 8.789797], [2.639083, 5.831714, 8.313898], [0.890669, 2.01392, 7.659361], [-4.384504, 9.195449, 7.137812], [0.882292, 5.315536, 6.598767], [-4.383862, 7.009, 6.206907], [0.879614, 3.032505, 5.113333], [2.636715, 4.830733, 5.112832], [-2.643421, 5.245235, 14.208779], [2.62992, 7.03181, 14.803907], [-2.665138, 3.060001, 15.156296], [-0.917413, 4.677325, 15.732992], [-2.632902, 6.415715, 16.315157], [-0.883239, 2.537339, 16.8957], [-2.644387, 4.172334, 17.413038], [-0.89162, 5.836889, 17.941145], [0.867562, 6.413608, 0.34527], [-0.87634, 2.534663, 0.895955], [-2.639464, 4.195075, 1.451834], [2.638145, 5.84205, 1.926686], [0.876727, 7.567145, 2.55138], [-0.877651, 3.64157, 3.100008], [-2.639834, 5.329235, 3.641398], [-0.877527, 1.456317, 4.013219], [0.931371, 7.433306, 13.095054], [-0.882443, 3.707974, 13.09465], [-2.643365, 5.255177, 11.985217], [2.630032, 7.043598, 11.383437], [-2.664707, 3.066134, 11.03551], [-0.920406, 4.67924, 10.467617], [0.850567, 6.424033, 9.840904], [-0.883728, 2.550864, 9.289658], [-2.645015, 4.178591, 8.761596], [-0.8934, 5.817788, 8.286554], [0.868572, 7.560862, 7.6501], [-0.876231, 3.637088, 7.100083], [-2.639612, 5.314082, 6.580375], [-0.874483, 1.441445, 6.216251], [-2.635752, 3.033041, 5.113587], [-0.87168, 4.844328, 5.102524], [2.63651, 5.711027, 13.093283]]}, "relaxed_by_dft_angstrom": {"symbols": ["Co", "Co", "Co", "Co", "Co", "Co", "Co", "Co", "Co", "Co", "Co", "Co", "Co", "Co", "Co", "Co", "Co", "Co", "Co", "Co", "Co", "Co", "Co", "Co", "Co", "Co", "Co", "Co", "Co", "Co", "Co", "Co", "Co", "Co", "Co", "Co", "Co", "Co", "Co", "Co", "Co", "Co", "Co", "Co", "Co", "Co", "Co", "Co", "Co", "Co", "Co", "Co", "Co", "Co", "Co", "Co", "Co", "Co", "Co", "Co", "Co", "Co", "Co", "Co", "Co", "Co", "Co", "Co", "Co", "Co", "Co", "Co", "Co", "Co", "Co", "Co", "Co", "Co", "Co", "Co", "Co", "Co", "Co", "Co", "Co", "Co", "Co", "Co", "Co", "Co", "Co", "Co", "Co", "Co", "Co", "Co", "P"], "cell": [[3.5138, 5.555806, 0.0], [-7.0276, 5.555806, 0.0], [0.0, 1.111161, 18.178242]], "positions": [[-2.545975, 10.766135, 14.25541], [-0.870495, 6.941789, 14.603567], [-2.617617, 8.604853, 15.151357], [-4.359354, 4.706154, 15.735327], [-6.119156, 6.423159, 16.328365], [-0.880378, 8.064004, 16.828129], [-2.62559, 9.737536, 17.381973], [-4.383172, 5.848, 17.940731], [-2.63358, 6.418085, 0.329477], [-0.885346, 8.081911, 0.879851], [-2.636059, 9.753097, 1.434405], [-0.883229, 5.8362, 1.939204], [-2.63895, 7.567111, 2.549907], [-0.882121, 9.200874, 3.096572], [-6.151689, 5.328345, 3.625764], [-0.880485, 7.020273, 4.009101], [-2.602925, 7.446206, 13.095915], [-0.801971, 9.197351, 13.094871], [-2.539523, 10.772469, 11.933218], [-0.871247, 6.947012, 11.586699], [-2.618748, 8.606694, 11.040624], [-4.355578, 4.702293, 10.461633], [-2.633534, 6.423842, 9.870069], [-0.880664, 8.067473, 9.358111], [-2.62445, 9.743271, 8.797292], [-4.381356, 5.830792, 8.285942], [-2.635281, 7.561578, 7.676071], [-0.891418, 9.188686, 7.121837], [-6.15109, 5.322153, 6.605278], [-0.891848, 7.00578, 6.209735], [-2.637995, 8.591747, 5.108543], [-4.403097, 4.841055, 5.111293], [0.79733, 5.211704, 14.262973], [-4.387725, 6.960056, 14.586839], [0.890537, 3.051888, 15.143495], [-4.38366, 10.243484, 15.702809], [0.851204, 6.418038, 16.336522], [-4.378888, 8.071365, 16.822769], [0.879946, 4.180242, 17.383157], [2.638531, 5.847814, 17.916554], [-6.139935, 6.420879, 0.334161], [-4.388207, 8.088817, 0.862949], [0.881358, 4.195033, 1.434612], [-4.39035, 5.843377, 1.934771], [0.880862, 2.014561, 2.547762], [-4.391213, 9.200646, 3.090661], [0.884892, 5.326637, 3.627988], [-4.396066, 7.017598, 4.011503], [-6.229345, 7.416164, 13.094784], [-4.434663, 9.03435, 13.09067], [0.791156, 5.216833, 11.925914], [-4.38613, 6.966043, 11.602925], [0.892065, 3.054447, 11.04936], [-4.383113, 10.240306, 10.500367], [-6.118005, 6.432698, 9.857027], [-4.378662, 8.079533, 9.362893], [0.879755, 4.183582, 8.794492], [2.639093, 5.830517, 8.31796], [0.888788, 2.012462, 7.661537], [-4.384778, 9.198839, 7.139835], [0.882201, 5.310223, 6.605858], [-4.381659, 7.012701, 6.209822], [0.879635, 3.032735, 5.115699], [2.638026, 4.833202, 5.113218], [-2.637003, 5.26526, 14.212673], [2.62473, 7.041116, 14.810032], [-2.66255, 3.070907, 15.149551], [-0.913503, 4.678472, 15.729776], [-2.632918, 6.41957, 16.320317], [-0.887162, 2.53985, 16.893498], [-2.644319, 4.175679, 17.411093], [-0.889265, 5.838797, 17.939451], [0.868347, 6.416108, 0.342226], [-0.875525, 2.534594, 0.895594], [-2.637974, 4.195043, 1.450675], [2.637355, 5.841165, 1.925052], [0.878999, 7.566914, 2.555442], [-0.877135, 3.643411, 3.104192], [-2.640397, 5.328314, 3.639487], [-0.874144, 1.455947, 4.01428], [0.922578, 7.419176, 13.095307], [-0.922164, 3.711434, 13.097338], [-2.636711, 5.269827, 11.981034], [2.623981, 7.05046, 11.377091], [-2.66463, 3.07228, 11.043162], [-0.918398, 4.672406, 10.468494], [0.849922, 6.425772, 9.84817], [-0.888597, 2.545998, 9.287907], [-2.646464, 4.176719, 8.763302], [-0.892002, 5.81542, 8.287172], [0.867249, 7.560273, 7.651794], [-0.874383, 3.637381, 7.098938], [-2.638185, 5.307969, 6.585868], [-0.877381, 1.444446, 6.218248], [-2.635928, 3.034074, 5.110227], [-0.871328, 4.851375, 5.102444], [2.635925, 5.699008, 13.089224]]}}, {"cell": "Σ5(310) tilt boundary with one P", "site": "in place of one Co, 0.0 Å from site 1, 10 neighbours at 2.33–2.53 Å and the next at 3.36", "energy_from_the_grain_eV": -1.08, "dft_version": "0.2.0", "k_mesh": [5, 4, 2], "energy_eV": -488247.3063755093, "stress_GPa": [[0.2719, 0.0514, -0.0153], [0.0514, 1.3227, -0.0172], [-0.0153, -0.0172, 0.8697]], "total_site_moment_bohr_magnetons": 184.85, "start_made_by": "relaxation in the learned potential PET-OMat", "start_angstrom": {"symbols": ["Co", "Co", "Co", "Co", "Co", "Co", "Co", "Co", "Co", "Co", "Co", "Co", "Co", "Co", "Co", "Co", "Co", "Co", "Co", "Co", "Co", "Co", "Co", "Co", "Co", "Co", "Co", "Co", "Co", "Co", "Co", "Co", "Co", "Co", "Co", "Co", "Co", "Co", "Co", "Co", "Co", "Co", "Co", "Co", "Co", "Co", "Co", "Co", "Co", "Co", "Co", "Co", "Co", "Co", "Co", "Co", "Co", "Co", "Co", "Co", "Co", "Co", "Co", "Co", "Co", "Co", "Co", "Co", "Co", "Co", "Co", "Co", "Co", "Co", "Co", "Co", "Co", "Co", "Co", "Co", "P", "Co", "Co", "Co", "Co", "Co", "Co", "Co", "Co", "Co", "Co", "Co", "Co", "Co", "Co", "Co"], "cell": [[3.5138, 5.555806, 0.0], [-7.0276, 5.555806, 0.0], [0.0, 1.111161, 18.178242]], "positions": [[-2.63031, 10.809404, 14.197247], [-0.847759, 6.944673, 14.527198], [-2.625029, 8.629431, 15.12293], [-4.389201, 4.708565, 15.669338], [-6.170342, 6.433044, 16.270863], [-0.867688, 8.068996, 16.763068], [-2.634905, 9.739929, 17.352152], [-4.389571, 5.847923, 17.892454], [-2.633273, 6.417327, 0.295899], [-0.875298, 8.079968, 0.839383], [-2.63367, 9.745045, 1.416886], [-0.879735, 5.834258, 1.914242], [-2.635109, 7.554301, 2.529323], [-0.878852, 9.187471, 3.081988], [-6.14899, 5.313631, 3.624073], [-0.879915, 7.000318, 4.01468], [-2.654207, 7.451186, 13.095608], [-0.878449, 9.257648, 13.09391], [-2.629291, 10.818223, 11.994432], [-0.847099, 6.95117, 11.661076], [-2.624258, 8.633954, 11.070408], [-4.388605, 4.707943, 10.532633], [-2.614382, 6.447065, 9.913087], [-0.867654, 8.076452, 9.42579], [-2.633692, 9.743719, 8.827153], [-4.389346, 5.832515, 8.340708], [-2.633766, 7.559697, 7.704729], [-0.874256, 9.185479, 7.16664], [-6.147492, 5.306125, 6.623801], [-0.88012, 6.994508, 6.228882], [-2.636027, 8.576399, 5.124552], [-4.392674, 4.818275, 5.122774], [0.874132, 5.253354, 14.193735], [-4.394703, 6.950541, 14.593182], [0.866706, 3.087083, 15.109165], [-4.392743, 10.257638, 15.666278], [0.876768, 6.41655, 16.301053], [-4.395026, 8.068928, 16.779121], [0.873901, 4.176636, 17.353312], [2.634076, 5.843648, 17.900647], [-6.152887, 6.412571, 0.296109], [-4.393565, 8.079168, 0.846468], [0.876135, 4.188198, 1.418667], [-4.392645, 5.834193, 1.910171], [0.876598, 1.997551, 2.529601], [-4.392759, 9.186932, 3.082905], [0.875951, 5.313024, 3.626543], [-4.392513, 6.999725, 4.014974], [-6.132907, 7.436232, 13.095524], [-4.391232, 9.240099, 13.093647], [0.876578, 5.260662, 11.99735], [-4.394589, 6.959717, 11.593609], [0.867515, 3.091678, 11.083214], [-4.391096, 10.257779, 10.53399], [-6.169571, 6.44102, 9.916321], [-4.394714, 8.078639, 9.408414], [0.874644, 4.180929, 8.825085], [2.634494, 5.825918, 8.330238], [0.875534, 1.998743, 7.704899], [-4.393712, 9.184459, 7.157044], [0.875525, 5.305947, 6.619737], [-4.391919, 6.991696, 6.232084], [0.876923, 3.020506, 5.124729], [2.635694, 4.820885, 5.120842], [-2.63765, 5.275543, 14.198238], [2.605318, 6.935368, 14.531245], [-2.633633, 3.06765, 15.090069], [-0.883069, 4.708688, 15.663464], [-2.614114, 6.43908, 16.274224], [-0.887741, 2.511223, 16.760057], [-2.634296, 4.176029, 17.329103], [-0.882386, 5.84492, 17.902027], [0.878051, 6.416026, 0.301281], [-0.883561, 2.520773, 0.841296], [-2.637162, 4.18994, 1.417056], [2.633924, 5.831735, 1.915325], [0.876916, 7.554205, 2.531956], [-0.880189, 3.632072, 3.081876], [-2.637627, 5.313272, 3.623312], [-0.878852, 1.445105, 4.013969], [0.88177, 7.450879, 13.0931], [-0.884919, 3.68668, 13.091361], [-2.637141, 5.284329, 11.993338], [2.606337, 6.943058, 11.654959], [-2.633673, 3.072483, 11.104277], [-0.882926, 4.708823, 10.537354], [0.877216, 6.425652, 9.887966], [-0.887187, 2.519494, 9.427844], [-2.633676, 4.179492, 8.849445], [-0.881743, 5.828428, 8.328833], [0.878123, 7.55743, 7.69941], [-0.882949, 3.626792, 7.163753], [-2.63853, 5.307367, 6.625719], [-0.878142, 1.436112, 6.228673], [-2.636456, 3.019778, 5.125347], [-0.88269, 4.819097, 5.123073]]}, "relaxed_by_dft_angstrom": {"symbols": ["Co", "Co", "Co", "Co", "Co", "Co", "Co", "Co", "Co", "Co", "Co", "Co", "Co", "Co", "Co", "Co", "Co", "Co", "Co", "Co", "Co", "Co", "Co", "Co", "Co", "Co", "Co", "Co", "Co", "Co", "Co", "Co", "Co", "Co", "Co", "Co", "Co", "Co", "Co", "Co", "Co", "Co", "Co", "Co", "Co", "Co", "Co", "Co", "Co", "Co", "Co", "Co", "Co", "Co", "Co", "Co", "Co", "Co", "Co", "Co", "Co", "Co", "Co", "Co", "Co", "Co", "Co", "Co", "Co", "Co", "Co", "Co", "Co", "Co", "Co", "Co", "Co", "Co", "Co", "Co", "P", "Co", "Co", "Co", "Co", "Co", "Co", "Co", "Co", "Co", "Co", "Co", "Co", "Co", "Co", "Co"], "cell": [[3.5138, 5.555806, 0.0], [-7.0276, 5.555806, 0.0], [0.0, 1.111161, 18.178242]], "positions": [[-2.611463, 10.817561, 14.19852], [-0.871325, 6.942976, 14.560489], [-2.629718, 8.636564, 15.120513], [-4.384743, 4.705488, 15.681257], [-6.163365, 6.435867, 16.278787], [-0.870239, 8.067986, 16.770236], [-2.634729, 9.739329, 17.35554], [-4.391382, 5.848644, 17.895315], [-2.634355, 6.417832, 0.302178], [-0.876631, 8.080218, 0.843823], [-2.634073, 9.746768, 1.419893], [-0.879664, 5.834576, 1.914302], [-2.635115, 7.555397, 2.532369], [-0.879602, 9.187298, 3.082712], [-6.148895, 5.312714, 3.627332], [-0.881379, 6.999441, 4.015114], [-2.670993, 7.444213, 13.096301], [-0.871514, 9.232951, 13.097038], [-2.61322, 10.825481, 11.992795], [-0.872307, 6.949137, 11.629397], [-2.630463, 8.63997, 11.073911], [-4.384884, 4.702568, 10.522996], [-2.620995, 6.445736, 9.901987], [-0.871799, 8.074811, 9.418053], [-2.635101, 9.742085, 8.822777], [-4.3913, 5.831109, 8.335877], [-2.634324, 7.559506, 7.696859], [-0.875938, 9.185941, 7.160287], [-6.146872, 5.3068, 6.619699], [-0.878833, 6.996629, 6.228181], [-2.63617, 8.576985, 5.120506], [-4.390245, 4.821317, 5.120914], [0.868155, 5.257396, 14.195379], [-4.391466, 6.958996, 14.608948], [0.871555, 3.093072, 15.111246], [-4.388482, 10.2695, 15.663015], [0.877291, 6.412345, 16.302944], [-4.394259, 8.077418, 16.786808], [0.87573, 4.178304, 17.355686], [2.635887, 5.844184, 17.903294], [-6.151787, 6.415158, 0.300567], [-4.393397, 8.080513, 0.85105], [0.876143, 4.18784, 1.421617], [-4.392525, 5.834519, 1.913351], [0.876869, 1.997198, 2.533136], [-4.393502, 9.18736, 3.084652], [0.875937, 5.312776, 3.626311], [-4.392115, 6.999888, 4.014924], [-6.109653, 7.44539, 13.096431], [-4.374832, 9.256168, 13.09215], [0.869392, 5.266462, 11.994922], [-4.392, 6.965701, 11.578666], [0.871626, 3.097278, 11.08371], [-4.388368, 10.268796, 10.53594], [-6.163326, 6.443024, 9.907786], [-4.394558, 8.083814, 9.401284], [0.875615, 4.181365, 8.823205], [2.635922, 5.824662, 8.326248], [0.87524, 2.001392, 7.697537], [-4.394097, 9.18489, 7.151215], [0.875025, 5.30415, 6.618606], [-4.392195, 6.993656, 6.229547], [0.875435, 3.019929, 5.121421], [2.634433, 4.824379, 5.120433], [-2.648669, 5.275897, 14.20211], [2.628825, 6.93409, 14.556135], [-2.634264, 3.055891, 15.092324], [-0.889775, 4.71337, 15.668902], [-2.621, 6.438511, 16.285978], [-0.884997, 2.512399, 16.765016], [-2.633809, 4.170997, 17.338146], [-0.881513, 5.842601, 17.904735], [0.878004, 6.414238, 0.30355], [-0.881305, 2.520912, 0.845875], [-2.637436, 4.188582, 1.414919], [2.633528, 5.833034, 1.91609], [0.876275, 7.55515, 2.53447], [-0.880314, 3.631761, 3.083546], [-2.63706, 5.312472, 3.623195], [-0.879917, 1.444871, 4.01275], [0.880204, 7.40966, 13.093837], [-0.906741, 3.674702, 13.09652], [-2.648727, 5.283194, 11.991395], [2.630144, 6.940947, 11.632702], [-2.633885, 3.059586, 11.099821], [-0.890644, 4.712151, 10.533205], [0.876823, 6.42112, 9.884042], [-0.883996, 2.519793, 9.423095], [-2.63429, 4.1742, 8.843333], [-0.882086, 5.823539, 8.324667], [0.877824, 7.556979, 7.696496], [-0.88267, 3.625876, 7.158169], [-2.637662, 5.304541, 6.627161], [-0.881891, 1.437431, 6.227056], [-2.636581, 3.02054, 5.116564], [-0.883482, 4.822363, 5.121724]]}}, {"cell": "Σ5(310) tilt boundary with one P", "site": "in place of one Co, 0.1 Å from site 3, with like sites only 2.21 Å apart, 10 neighbours at 2.19–2.72 Å and the next at 3.28", "energy_from_the_grain_eV": -1.065, "dft_version": "0.2.0", "k_mesh": [5, 4, 2], "energy_eV": -488247.29244990746, "stress_GPa": [[0.0512, 0.0316, -0.0255], [0.0316, 1.1313, -0.2724], [-0.0255, -0.2724, 0.7424]], "total_site_moment_bohr_magnetons": 184.92, "start_made_by": "relaxation in the learned potential PET-OMat", "start_angstrom": {"symbols": ["Co", "Co", "Co", "Co", "Co", "Co", "Co", "Co", "Co", "Co", "Co", "Co", "Co", "Co", "Co", "Co", "Co", "Co", "Co", "Co", "Co", "Co", "Co", "Co", "Co", "Co", "Co", "Co", "Co", "Co", "Co", "Co", "Co", "Co", "Co", "Co", "Co", "Co", "Co", "Co", "Co", "Co", "Co", "Co", "Co", "Co", "Co", "Co", "Co", "Co", "Co", "Co", "Co", "Co", "Co", "Co", "Co", "Co", "Co", "Co", "Co", "Co", "Co", "Co", "P", "Co", "Co", "Co", "Co", "Co", "Co", "Co", "Co", "Co", "Co", "Co", "Co", "Co", "Co", "Co", "Co", "Co", "Co", "Co", "Co", "Co", "Co", "Co", "Co", "Co", "Co", "Co", "Co", "Co", "Co", "Co"], "cell": [[3.5138, 5.555806, 0.0], [-7.0276, 5.555806, 0.0], [0.0, 1.111161, 18.178242]], "positions": [[-2.667251, 10.825458, 14.192019], [-0.865099, 6.949844, 14.567427], [-2.634258, 8.650305, 15.120566], [-4.396862, 4.719653, 15.656657], [-6.151266, 6.432823, 16.295767], [-0.876686, 8.080221, 16.768371], [-2.621887, 9.745394, 17.344577], [-4.390308, 5.851801, 17.895996], [-2.633353, 6.415835, 0.285514], [-0.881081, 8.083078, 0.846983], [-2.63586, 9.75162, 1.415157], [-0.881484, 5.838014, 1.912722], [-2.637346, 7.560726, 2.531622], [-0.879207, 9.192174, 3.080028], [-6.149947, 5.318248, 3.621002], [-0.879612, 7.004737, 4.012761], [-2.639354, 7.40911, 13.108139], [-0.891502, 9.216964, 13.089216], [-2.627168, 10.824458, 11.985876], [-0.874238, 6.951858, 11.593711], [-2.62915, 8.626867, 11.091869], [-4.361121, 4.699921, 10.555273], [-2.635837, 6.406167, 9.9389], [-0.886314, 8.073214, 9.405646], [-2.626762, 9.738666, 8.831254], [-4.383923, 5.821877, 8.334812], [-2.634351, 7.547464, 7.710326], [-0.883459, 9.179507, 7.15163], [-6.147404, 5.307016, 6.623012], [-0.884088, 6.986398, 6.227978], [-2.636474, 8.577804, 5.121964], [-4.395413, 4.821578, 5.117891], [0.910397, 5.255122, 14.19609], [-4.411274, 6.94945, 14.569777], [0.894178, 3.06671, 15.117055], [-4.391548, 10.267331, 15.690475], [0.87797, 6.450366, 16.278319], [-4.390745, 8.075384, 16.780264], [0.864248, 4.191215, 17.340511], [2.630942, 5.852385, 17.900949], [-6.151467, 6.425396, 0.300601], [-4.390913, 8.085019, 0.845051], [0.877321, 4.193499, 1.41604], [-4.390545, 5.840642, 1.910996], [0.878883, 2.004474, 2.530767], [-4.392761, 9.192497, 3.080325], [0.877154, 5.317769, 3.623716], [-4.393455, 7.004576, 4.014334], [-6.156616, 7.444878, 13.080266], [-4.383456, 9.230612, 13.080193], [0.873869, 5.254215, 11.986332], [-4.400008, 6.960711, 11.585211], [0.872181, 3.075712, 11.054065], [-4.388914, 10.253181, 10.526702], [-6.145219, 6.430236, 9.887473], [-4.381961, 8.075855, 9.401261], [0.873276, 4.182185, 8.824566], [2.634061, 5.822996, 8.328438], [0.880894, 2.00172, 7.694198], [-4.386604, 9.183574, 7.155815], [0.874916, 5.301764, 6.619872], [-4.387392, 6.990786, 6.229863], [0.877876, 3.021501, 5.12253], [2.63564, 4.822257, 5.119523], [-2.635996, 5.261022, 14.298622], [2.638485, 6.962986, 14.589185], [-2.648861, 3.086829, 15.0993], [-0.875752, 4.71431, 15.655156], [-2.633767, 6.435189, 16.283939], [-0.88208, 2.528893, 16.774007], [-2.637374, 4.183516, 17.363361], [-0.878513, 5.852605, 17.891611], [0.877381, 6.420023, 0.301247], [-0.879821, 2.529936, 0.847385], [-2.635873, 4.195413, 1.418413], [2.634051, 5.839586, 1.914961], [0.877269, 7.558954, 2.531551], [-0.879522, 3.635639, 3.080625], [-2.637837, 5.318998, 3.624484], [-0.878034, 1.449045, 4.013481], [0.887715, 7.417208, 13.082097], [-0.873657, 3.66928, 13.097091], [-2.63821, 5.254804, 12.127799], [2.636794, 6.943831, 11.590956], [-2.634719, 3.078178, 11.067873], [-0.913338, 4.701055, 10.552714], [0.873445, 6.429605, 9.895329], [-0.882349, 2.518355, 9.397218], [-2.639948, 4.173968, 8.819134], [-0.887904, 5.819551, 8.33587], [0.872836, 7.549928, 7.693525], [-0.88147, 3.625139, 7.150212], [-2.638298, 5.301699, 6.616392], [-0.879165, 1.433898, 6.227651], [-2.637241, 3.019708, 5.121501], [-0.880134, 4.820833, 5.116561]]}, "relaxed_by_dft_angstrom": {"symbols": ["Co", "Co", "Co", "Co", "Co", "Co", "Co", "Co", "Co", "Co", "Co", "Co", "Co", "Co", "Co", "Co", "Co", "Co", "Co", "Co", "Co", "Co", "Co", "Co", "Co", "Co", "Co", "Co", "Co", "Co", "Co", "Co", "Co", "Co", "Co", "Co", "Co", "Co", "Co", "Co", "Co", "Co", "Co", "Co", "Co", "Co", "Co", "Co", "Co", "Co", "Co", "Co", "Co", "Co", "Co", "Co", "Co", "Co", "Co", "Co", "Co", "Co", "Co", "Co", "P", "Co", "Co", "Co", "Co", "Co", "Co", "Co", "Co", "Co", "Co", "Co", "Co", "Co", "Co", "Co", "Co", "Co", "Co", "Co", "Co", "Co", "Co", "Co", "Co", "Co", "Co", "Co", "Co", "Co", "Co", "Co"], "cell": [[3.5138, 5.555806, 0.0], [-7.0276, 5.555806, 0.0], [0.0, 1.111161, 18.178242]], "positions": [[-2.660697, 10.833686, 14.198296], [-0.853421, 6.975242, 14.589471], [-2.630616, 8.663359, 15.116896], [-4.39255, 4.737044, 15.66521], [-6.155606, 6.444078, 16.299002], [-0.86946, 8.095782, 16.775425], [-2.621413, 9.750757, 17.345329], [-4.389593, 5.859727, 17.895687], [-2.633701, 6.424104, 0.28827], [-0.87974, 8.091596, 0.850277], [-2.636689, 9.756766, 1.420342], [-0.87931, 5.844385, 1.914642], [-2.638028, 7.563372, 2.531099], [-0.880747, 9.195191, 3.081678], [-6.149783, 5.321018, 3.624089], [-0.880316, 7.00802, 4.013297], [-2.644409, 7.359716, 13.128823], [-0.94281, 9.197785, 13.068666], [-2.635554, 10.818183, 11.983552], [-0.876042, 6.940981, 11.598714], [-2.634426, 8.610309, 11.099498], [-4.384503, 4.691115, 10.54171], [-2.637881, 6.400741, 9.929375], [-0.890471, 8.061464, 9.407033], [-2.630303, 9.726827, 8.827192], [-4.38849, 5.814382, 8.32892], [-2.635892, 7.536626, 7.711473], [-0.886018, 9.173936, 7.15177], [-6.147132, 5.300352, 6.61828], [-0.886872, 6.983539, 6.227505], [-2.636715, 8.573583, 5.118931], [-4.395388, 4.821654, 5.118181], [0.910305, 5.269241, 14.202099], [-4.419622, 6.973404, 14.596709], [0.889442, 3.081493, 15.113398], [-4.389192, 10.271392, 15.690732], [0.883486, 6.457401, 16.28632], [-4.394465, 8.087107, 16.788455], [0.86505, 4.200399, 17.34224], [2.633501, 5.860425, 17.903156], [-6.151244, 6.432934, 0.302845], [-4.391368, 8.094658, 0.845655], [0.877893, 4.198954, 1.419447], [-4.392268, 5.846714, 1.911452], [0.879475, 2.009792, 2.533836], [-4.393545, 9.194635, 3.082838], [0.877729, 5.321178, 3.626561], [-4.39356, 7.005571, 4.015385], [-6.1557, 7.438152, 13.083615], [-4.373271, 9.231937, 13.081329], [0.880518, 5.252705, 11.985228], [-4.40015, 6.950687, 11.590527], [0.87696, 3.067609, 11.059231], [-4.388724, 10.249436, 10.515191], [-6.145339, 6.422826, 9.884245], [-4.383142, 8.067639, 9.402809], [0.875977, 4.17151, 8.816704], [2.635768, 5.81613, 8.323335], [0.881247, 1.994319, 7.69111], [-4.386049, 9.177937, 7.150434], [0.875657, 5.295614, 6.618078], [-4.387265, 6.98784, 6.229355], [0.879526, 3.019826, 5.123325], [2.636404, 4.825507, 5.118855], [-2.636384, 5.259003, 14.273325], [2.639088, 6.966741, 14.594236], [-2.644951, 3.08682, 15.106796], [-0.87597, 4.735671, 15.659358], [-2.632094, 6.450843, 16.283185], [-0.883375, 2.544447, 16.775982], [-2.634888, 4.191834, 17.371221], [-0.879216, 5.862292, 17.892273], [0.878372, 6.427427, 0.3053], [-0.878329, 2.537852, 0.850683], [-2.635492, 4.202315, 1.421527], [2.63402, 5.844137, 1.91649], [0.877717, 7.566065, 2.535423], [-0.878538, 3.639391, 3.083531], [-2.637374, 5.321072, 3.624256], [-0.878353, 1.452916, 4.013689], [0.89346, 7.423159, 13.08222], [-0.837154, 3.657334, 13.091283], [-2.642246, 5.215638, 12.080849], [2.639678, 6.938883, 11.585605], [-2.63793, 3.060272, 11.063256], [-0.893662, 4.691731, 10.541038], [0.874026, 6.419101, 9.888681], [-0.879418, 2.50988, 9.392512], [-2.642087, 4.165938, 8.816088], [-0.88666, 5.81113, 8.330487], [0.871458, 7.542761, 7.691988], [-0.882761, 3.620205, 7.149093], [-2.638723, 5.293082, 6.616128], [-0.88049, 1.433061, 6.226678], [-2.639797, 3.019271, 5.12262], [-0.880413, 4.82224, 5.116562]]}}, {"cell": "clean Σ5(100) twist boundary", "dft_version": "0.2.0", "k_mesh": [4, 4, 2], "energy_eV": -513145.8008726877, "stress_GPa": [[2.1205, -0.0032, 0.052], [-0.0032, 2.1253, -0.1039], [0.052, -0.1039, 0.7762]], "total_site_moment_bohr_magnetons": 195.7, "start_made_by": "relaxation in the learned potential PET-OMat", "start_angstrom": {"symbols": ["Co", "Co", "Co", "Co", "Co", "Co", "Co", "Co", "Co", "Co", "Co", "Co", "Co", "Co", "Co", "Co", "Co", "Co", "Co", "Co", "Co", "Co", "Co", "Co", "Co", "Co", "Co", "Co", "Co", "Co", "Co", "Co", "Co", "Co", "Co", "Co", "Co", "Co", "Co", "Co", "Co", "Co", "Co", "Co", "Co", "Co", "Co", "Co", "Co", "Co", "Co", "Co", "Co", "Co", "Co", "Co", "Co", "Co", "Co", "Co", "Co", "Co", "Co", "Co", "Co", "Co", "Co", "Co", "Co", "Co", "Co", "Co", "Co", "Co", "Co", "Co", "Co", "Co", "Co", "Co", "Co", "Co", "Co", "Co", "Co", "Co", "Co", "Co", "Co", "Co", "Co", "Co", "Co", "Co", "Co", "Co", "Co", "Co", "Co", "Co"], "cell": [[7.453895, -2.484632, 0.0], [2.484632, 7.453895, 0.0], [0.041411, -0.082821, 18.012229]], "positions": [[7.555285, 2.411191, 14.566749], [2.457577, 2.412761, 14.564645], [2.53662, 4.83325, 14.547994], [4.999454, 2.428413, 14.39701], [7.508661, -0.006897, 14.579157], [8.761604, 3.664341, 16.238944], [3.777966, 3.635213, 16.248772], [6.243269, 1.19243, 16.242713], [1.264661, 1.160509, 16.253542], [1.291151, 3.660859, 16.351185], [2.486001, 7.464932, 0.010518], [7.440442, 0.000803, 0.009139], [7.444361, 2.511895, 0.010707], [2.500426, 2.479785, 0.010321], [2.503322, 4.995065, 0.011922], [1.223394, 1.243916, 1.786878], [1.245772, 3.738006, 1.681547], [8.720062, 3.747938, 1.788441], [3.739682, 3.717143, 1.787354], [6.204811, 1.275381, 1.787699], [2.422438, 2.496818, 3.469056], [2.486878, 4.914631, 3.468794], [2.488417, 7.46432, 3.637353], [7.458682, 0.075435, 3.467399], [7.521989, 2.493816, 3.467871], [2.769241, 5.7717, 12.472725], [7.165768, -0.792041, 12.474829], [6.664953, 2.788164, 12.49148], [8.703415, 1.23207, 12.642464], [3.291428, 2.215989, 12.460317], [6.980185, 1.015601, 10.80053], [1.482067, 2.015431, 10.790702], [8.460918, 2.968712, 10.796761], [2.963584, 3.974241, 10.785932], [7.464391, -2.47404, 10.688289], [8.698516, 1.25148, 9.016727], [3.215246, 2.239615, 9.018106], [2.741839, 5.705359, 9.016538], [7.203685, -0.715155, 9.016925], [6.733015, 2.747258, 9.015323], [2.964139, 3.974005, 7.240367], [4.972838, 2.495453, 7.345698], [6.980726, 1.01503, 7.238804], [1.48323, 2.018467, 7.239891], [8.462793, 2.970995, 7.239546], [7.170519, -0.787765, 5.558189], [6.658802, 2.782363, 5.558451], [8.699477, 1.253781, 5.389892], [3.285895, 2.209428, 5.559846], [2.773953, 5.778308, 5.559375], [2.586021, -0.073441, 14.566749], [7.426841, 4.897393, 14.564645], [5.021252, -0.136013, 14.547994], [2.514822, 7.397676, 14.39701], [5.024029, 4.962367, 14.579157], [3.792341, 1.17971, 16.238944], [6.262598, -1.33405, 16.248772], [3.758637, 6.161694, 16.242713], [6.233924, 3.645141, 16.253542], [6.260415, 6.145491, 16.351185], [4.970633, 2.495669, 0.010518], [4.95581, 4.970066, 0.009139], [2.475097, 0.027263, 0.010707], [7.469689, 4.964416, 0.010321], [4.987954, 0.025801, 0.011922], [6.192657, 3.728548, 1.786878], [6.215035, 6.222638, 1.681547], [3.750799, 1.263307, 1.788441], [6.224313, -1.25212, 1.787354], [3.720179, 6.244645, 1.787699], [7.391701, 4.98145, 3.469056], [4.97151, -0.054632, 3.468794], [4.973049, 2.495057, 3.637353], [4.97405, 5.044698, 3.467399], [2.552725, 0.009185, 3.467871], [5.253872, 0.802436, 12.472725], [4.681136, 4.177223, 12.474829], [1.69569, 0.303532, 12.49148], [3.734152, -1.252562, 12.642464], [8.260691, 4.700621, 12.460317], [4.495553, 5.984865, 10.80053], [6.451331, 4.500063, 10.790702], [3.491655, 0.48408, 10.796761], [5.448216, -0.995022, 10.785932], [4.979759, 2.495223, 10.688289], [3.729253, -1.233151, 9.016727], [8.184509, 4.724247, 9.018106], [5.226471, 0.736095, 9.016538], [4.719053, 4.254109, 9.016925], [1.763752, 0.262626, 9.015323], [5.448771, -0.995259, 7.240367], [7.45747, -2.473811, 7.345698], [4.496095, 5.984294, 7.238804], [6.452494, 4.503098, 7.239891], [3.49353, 0.486364, 7.239546], [4.685887, 4.181498, 5.558189], [1.689539, 0.297731, 5.558451], [3.730213, -1.230851, 5.389892], [8.255159, 4.69406, 5.559846], [5.258585, 0.809045, 5.559375]]}, "relaxed_by_dft_angstrom": {"symbols": ["Co", "Co", "Co", "Co", "Co", "Co", "Co", "Co", "Co", "Co", "Co", "Co", "Co", "Co", "Co", "Co", "Co", "Co", "Co", "Co", "Co", "Co", "Co", "Co", "Co", "Co", "Co", "Co", "Co", "Co", "Co", "Co", "Co", "Co", "Co", "Co", "Co", "Co", "Co", "Co", "Co", "Co", "Co", "Co", "Co", "Co", "Co", "Co", "Co", "Co", "Co", "Co", "Co", "Co", "Co", "Co", "Co", "Co", "Co", "Co", "Co", "Co", "Co", "Co", "Co", "Co", "Co", "Co", "Co", "Co", "Co", "Co", "Co", "Co", "Co", "Co", "Co", "Co", "Co", "Co", "Co", "Co", "Co", "Co", "Co", "Co", "Co", "Co", "Co", "Co", "Co", "Co", "Co", "Co", "Co", "Co", "Co", "Co", "Co", "Co"], "cell": [[7.453895, -2.484632, 0.0], [2.484632, 7.453895, 0.0], [0.041411, -0.082821, 18.012229]], "positions": [[7.574829, 2.418711, 14.557733], [2.432145, 2.408647, 14.555177], [2.541164, 4.8124, 14.54188], [4.997622, 2.438359, 14.390403], [7.501468, 0.018266, 14.568661], [8.760157, 3.667073, 16.238679], [3.775393, 3.638, 16.252567], [6.242209, 1.196888, 16.241998], [1.262055, 1.164891, 16.256473], [1.288668, 3.663792, 16.35432], [2.48478, 7.466717, 0.010639], [7.432556, 0.006865, 0.010212], [7.447611, 2.520779, 0.010316], [2.496038, 2.474037, 0.010935], [2.510206, 4.99364, 0.011153], [1.222444, 1.245851, 1.785334], [1.245297, 3.739597, 1.678866], [8.720533, 3.748169, 1.787261], [3.738557, 3.717602, 1.785328], [6.205424, 1.27712, 1.787202], [2.399749, 2.491655, 3.476951], [2.492056, 4.89271, 3.477289], [2.486952, 7.46588, 3.64385], [7.45224, 0.099365, 3.477366], [7.544876, 2.500732, 3.477572], [2.786984, 5.782823, 12.481741], [7.147217, -0.809918, 12.484297], [6.650999, 2.804309, 12.497594], [8.710272, 1.224636, 12.649071], [3.307243, 2.195138, 12.470813], [6.981502, 1.012804, 10.800795], [1.482753, 2.0117, 10.786907], [8.463848, 2.965188, 10.797476], [2.965526, 3.969527, 10.783001], [7.465246, -2.477787, 10.685154], [8.699212, 1.249433, 9.016606], [3.215365, 2.22967, 9.017033], [2.750897, 5.702629, 9.016929], [7.196454, -0.715217, 9.016311], [6.736006, 2.75362, 9.016092], [2.965117, 3.972084, 7.241911], [4.973826, 2.494118, 7.348379], [6.981194, 1.015268, 7.239984], [1.482923, 2.017292, 7.241917], [8.464552, 2.970443, 7.240043], [7.152775, -0.802818, 5.550295], [6.644372, 2.799658, 5.549956], [8.699845, 1.251672, 5.383395], [3.301175, 2.189917, 5.549879], [2.793218, 5.792469, 5.549673], [2.605566, -0.06592, 14.557733], [7.401409, 4.893279, 14.555177], [5.025795, -0.156864, 14.54188], [2.51299, 7.407622, 14.390403], [5.016837, 4.987529, 14.568661], [3.790894, 1.182442, 16.238679], [6.260024, -1.331263, 16.252567], [3.757577, 6.166151, 16.241998], [6.231318, 3.649522, 16.256473], [6.257931, 6.148423, 16.35432], [4.969412, 2.497453, 0.010639], [4.947925, 4.976129, 0.010212], [2.478348, 0.036147, 0.010316], [7.465301, 4.958669, 0.010935], [4.994838, 0.024376, 0.011153], [6.191707, 3.730483, 1.785334], [6.21456, 6.224229, 1.678866], [3.751269, 1.263538, 1.787261], [6.223189, -1.251661, 1.785328], [3.720792, 6.246383, 1.787202], [7.369012, 4.976286, 3.476951], [4.976688, -0.076554, 3.477289], [4.971583, 2.496616, 3.64385], [4.967609, 5.068629, 3.477366], [2.575613, 0.016101, 3.477572], [5.271616, 0.813559, 12.481741], [4.662586, 4.159346, 12.484297], [1.681735, 0.319677, 12.497594], [3.741009, -1.259995, 12.649071], [8.276506, 4.679769, 12.470813], [4.49687, 5.982068, 10.800795], [6.452016, 4.496331, 10.786907], [3.494584, 0.480557, 10.797476], [5.450158, -0.999736, 10.783001], [4.980614, 2.491477, 10.685154], [3.729948, -1.235199, 9.016606], [8.184628, 4.714302, 9.017033], [5.235528, 0.733366, 9.016929], [4.711823, 4.254047, 9.016311], [1.766742, 0.268989, 9.016092], [5.449749, -0.99718, 7.241911], [7.458458, -2.475146, 7.348379], [4.496562, 5.984532, 7.239984], [6.452186, 4.501924, 7.241917], [3.495288, 0.485811, 7.240043], [4.668143, 4.166445, 5.550295], [1.675108, 0.315026, 5.549956], [3.730581, -1.232959, 5.383395], [8.270438, 4.674549, 5.549879], [5.27785, 0.823206, 5.549673]]}}, {"cell": "Σ5(100) twist boundary with one P", "site": "in place of one Co, with the grains slid, 9 neighbours at 2.25–2.38 Å and the next at 3.16", "energy_from_the_grain_eV": -0.783, "dft_version": "0.2.0", "k_mesh": [4, 4, 2], "energy_eV": -508774.20512086665, "stress_GPa": [[2.6488, 0.1223, -0.4586], [0.1223, 2.4732, 0.4177], [-0.4586, 0.4177, 0.4157]], "total_site_moment_bohr_magnetons": 193.13, "start_made_by": "relaxation in the learned potential PET-OMat", "start_angstrom": {"symbols": ["Co", "Co", "Co", "Co", "Co", "Co", "Co", "Co", "Co", "Co", "Co", "Co", "Co", "Co", "Co", "Co", "Co", "Co", "Co", "Co", "Co", "Co", "Co", "Co", "Co", "Co", "Co", "Co", "Co", "Co", "Co", "Co", "Co", "Co", "Co", "Co", "Co", "Co", "Co", "Co", "Co", "Co", "Co", "Co", "Co", "Co", "Co", "Co", "Co", "Co", "Co", "Co", "P", "Co", "Co", "Co", "Co", "Co", "Co", "Co", "Co", "Co", "Co", "Co", "Co", "Co", "Co", "Co", "Co", "Co", "Co", "Co", "Co", "Co", "Co", "Co", "Co", "Co", "Co", "Co", "Co", "Co", "Co", "Co", "Co", "Co", "Co", "Co", "Co", "Co", "Co", "Co", "Co", "Co", "Co", "Co", "Co", "Co", "Co", "Co"], "cell": [[7.453895, -2.484632, 0.0], [2.484632, 7.453895, 0.0], [0.041411, -0.082821, 18.012229]], "positions": [[7.511748, 3.045805, 14.552725], [2.512767, 3.041219, 14.445922], [2.469046, 5.508413, 14.593413], [5.018812, 2.696937, 14.452838], [7.333333, 0.530161, 14.409756], [8.712779, 4.255161, 16.305541], [3.76497, 4.18474, 16.243403], [6.274686, 1.739218, 16.350732], [1.308624, 1.750817, 16.175325], [1.251754, 4.205332, 16.224707], [2.503511, 8.031829, 0.011887], [7.470692, 0.564703, 0.016877], [7.44728, 3.066426, 0.008676], [2.461121, 3.058139, 0.002044], [2.480895, 5.524011, -0.007634], [1.236272, 1.836234, 1.821889], [1.221571, 4.286819, 1.800947], [8.678651, 4.322222, 1.717], [3.711144, 4.29644, 1.775898], [6.223008, 1.7977, 1.733624], [2.504271, 3.106255, 3.581688], [2.432187, 5.574385, 3.44671], [2.498272, 7.967002, 3.469088], [7.365906, 0.556786, 3.614281], [7.472209, 3.075145, 3.471411], [2.814254, 5.101912, 12.432346], [7.157898, -1.223345, 12.492768], [6.699293, 2.229145, 12.523068], [8.690044, 0.731599, 12.47605], [3.229188, 1.728167, 12.531804], [6.932444, 0.481283, 10.761603], [1.488424, 1.444228, 10.809743], [8.458016, 2.447213, 10.77733], [3.003034, 3.409224, 10.707175], [7.453904, -3.02323, 10.764048], [8.701202, 0.695602, 9.020807], [3.244438, 1.664721, 9.023566], [2.743566, 5.176477, 9.012907], [7.209842, -1.28026, 9.023361], [6.723189, 2.216427, 9.023667], [3.009301, 3.39893, 7.305114], [4.984842, 1.938901, 7.265959], [6.969083, 0.477803, 7.316765], [1.523904, 1.441161, 7.22127], [8.44836, 2.450942, 7.235351], [7.18948, -1.245442, 5.573233], [6.641227, 2.178414, 5.45814], [8.709115, 0.713771, 5.562151], [3.345716, 1.674454, 5.418894], [2.817509, 5.12214, 5.591516], [2.698164, 0.465911, 14.498252], [7.534824, 5.560711, 14.449686], [5.02523, 0.406841, 14.886906], [2.614699, 7.903938, 14.547731], [4.897151, 5.345141, 14.39995], [3.740112, 1.745994, 16.340415], [6.306168, -0.781116, 16.323581], [3.800431, 6.68334, 16.270431], [6.21987, 4.209026, 16.187074], [6.219177, 6.628945, 16.295514], [4.967846, 3.07594, 0.02075], [4.954575, 5.526735, 0.011017], [2.471683, 0.57456, 0.015435], [7.425853, 5.526462, 0.019275], [4.964717, 0.549452, 0.037753], [6.198749, 4.318044, 1.820888], [6.18738, 6.758698, 1.797549], [3.698106, 1.838558, 1.714166], [6.212379, -0.674467, 1.76708], [3.735794, 6.756589, 1.740519], [7.477634, 5.590517, 3.577375], [4.919933, 0.601333, 3.42966], [4.979053, 2.993154, 3.472244], [4.878359, 5.520831, 3.615677], [2.506825, 0.585909, 3.472623], [5.216993, 0.272604, 12.69144], [4.705296, 3.700616, 12.45021], [1.633, -0.323703, 12.575084], [3.745737, -1.787817, 12.487874], [8.341739, 4.149906, 12.610247], [4.491056, 5.449148, 10.721012], [6.50644, 3.94541, 10.806036], [3.482768, -0.028472, 10.844594], [5.481903, -1.51167, 10.801825], [4.978169, 1.933827, 10.791133], [3.755359, -1.768074, 9.026934], [8.210423, 4.177177, 9.025186], [5.222179, 0.205148, 9.024621], [4.751831, 3.681061, 9.020065], [1.757715, -0.259793, 9.027521], [5.492064, -1.561835, 7.291429], [7.468442, -3.026173, 7.269688], [4.494954, 5.447952, 7.324278], [6.49987, 3.928672, 7.221832], [3.479746, -0.03372, 7.224511], [4.704998, 3.721698, 5.578318], [1.666189, -0.310417, 5.45673], [3.739969, -1.773702, 5.5565], [8.319963, 4.15638, 5.418957], [5.300077, 0.158235, 5.576128]]}, "relaxed_by_dft_angstrom": {"symbols": ["Co", "Co", "Co", "Co", "Co", "Co", "Co", "Co", "Co", "Co", "Co", "Co", "Co", "Co", "Co", "Co", "Co", "Co", "Co", "Co", "Co", "Co", "Co", "Co", "Co", "Co", "Co", "Co", "Co", "Co", "Co", "Co", "Co", "Co", "Co", "Co", "Co", "Co", "Co", "Co", "Co", "Co", "Co", "Co", "Co", "Co", "Co", "Co", "Co", "Co", "Co", "Co", "P", "Co", "Co", "Co", "Co", "Co", "Co", "Co", "Co", "Co", "Co", "Co", "Co", "Co", "Co", "Co", "Co", "Co", "Co", "Co", "Co", "Co", "Co", "Co", "Co", "Co", "Co", "Co", "Co", "Co", "Co", "Co", "Co", "Co", "Co", "Co", "Co", "Co", "Co", "Co", "Co", "Co", "Co", "Co", "Co", "Co", "Co", "Co"], "cell": [[7.453895, -2.484632, 0.0], [2.484632, 7.453895, 0.0], [0.041411, -0.082821, 18.012229]], "positions": [[7.478259, 3.052966, 14.554183], [2.526683, 3.050469, 14.453613], [2.423048, 5.517971, 14.606459], [5.006003, 2.709279, 14.482037], [7.332703, 0.500243, 14.415768], [8.70601, 4.24949, 16.320786], [3.752913, 4.191829, 16.252558], [6.269213, 1.732876, 16.349671], [1.298147, 1.744654, 16.178924], [1.242848, 4.200882, 16.238152], [2.504429, 8.032114, 0.013734], [7.463438, 0.550735, 0.018877], [7.431364, 3.058654, 0.012913], [2.455858, 3.067944, 0.006677], [2.459348, 5.521565, 0.001189], [1.229935, 1.832591, 1.827388], [1.211378, 4.282714, 1.801042], [8.668172, 4.318672, 1.707599], [3.706285, 4.294844, 1.774234], [6.210704, 1.794214, 1.730368], [2.533588, 3.113655, 3.57502], [2.39554, 5.59717, 3.445632], [2.510537, 7.944115, 3.477237], [7.346308, 0.535583, 3.612328], [7.439458, 3.079355, 3.463998], [2.820624, 5.076201, 12.448333], [7.175153, -1.185579, 12.480688], [6.707985, 2.195505, 12.522687], [8.691198, 0.751181, 12.47084], [3.231205, 1.754992, 12.523353], [6.947089, 0.485809, 10.740829], [1.497589, 1.455265, 10.815839], [8.469738, 2.450847, 10.778072], [3.010609, 3.420606, 10.706746], [7.464828, -3.024707, 10.761581], [8.713679, 0.701463, 9.017689], [3.253801, 1.678887, 9.021492], [2.736811, 5.174666, 9.006821], [7.236743, -1.276627, 9.021188], [6.724429, 2.217813, 9.018954], [3.018595, 3.404458, 7.307445], [4.992232, 1.940005, 7.269227], [6.977285, 0.478063, 7.327694], [1.534638, 1.445348, 7.215285], [8.456239, 2.452027, 7.232058], [7.220776, -1.207646, 5.574209], [6.65178, 2.145614, 5.465102], [8.715282, 0.718805, 5.567704], [3.349763, 1.704853, 5.424598], [2.810848, 5.090914, 5.583493], [2.677537, 0.461316, 14.504999], [7.574722, 5.554534, 14.453986], [4.996524, 0.437017, 14.889887], [2.643789, 7.866342, 14.530324], [4.861387, 5.338115, 14.398238], [3.732499, 1.747283, 16.348538], [6.30015, -0.785451, 16.322035], [3.785125, 6.676832, 16.286508], [6.215047, 4.206841, 16.183418], [6.211054, 6.626053, 16.298867], [4.970071, 3.072367, 0.020212], [4.952073, 5.513139, 0.013663], [2.463014, 0.567011, 0.016592], [7.423362, 5.540077, 0.02015], [4.949591, 0.547801, 0.042404], [6.189276, 4.314363, 1.826336], [6.179175, 6.75523, 1.799567], [3.691087, 1.836108, 1.705929], [6.207295, -0.676528, 1.771061], [3.724029, 6.754697, 1.733326], [7.507639, 5.597107, 3.569605], [4.885814, 0.622999, 3.434485], [4.986552, 2.969669, 3.478218], [4.858194, 5.497021, 3.614777], [2.477001, 0.587982, 3.463718], [5.209501, 0.240321, 12.663665], [4.742427, 3.72479, 12.450163], [1.652448, -0.344406, 12.563977], [3.742909, -1.774946, 12.479121], [8.349368, 4.171905, 12.60335], [4.497362, 5.445724, 10.706851], [6.515258, 3.944024, 10.810548], [3.487248, -0.03074, 10.826387], [5.491017, -1.513639, 10.787151], [4.981097, 1.937924, 10.781508], [3.764384, -1.770854, 9.022598], [8.225366, 4.183044, 9.021857], [5.21684, 0.204411, 9.026262], [4.773501, 3.685275, 9.018579], [1.755433, -0.262345, 9.022636], [5.50101, -1.556357, 7.299611], [7.475703, -3.024663, 7.268135], [4.503129, 5.448546, 7.330764], [6.511211, 3.931738, 7.215068], [3.487814, -0.032597, 7.227596], [4.740749, 3.757447, 5.577792], [1.67797, -0.338477, 5.464072], [3.747122, -1.766673, 5.563144], [8.323014, 4.187153, 5.424084], [5.289398, 0.127761, 5.577017]]}}, {"cell": "Σ5(100) twist boundary with one P", "site": "interstitial, 9 neighbours at 2.14–2.44 Å and the next at 2.95", "energy_from_the_grain_eV": -0.576, "dft_version": "0.2.0", "k_mesh": [4, 4, 2], "energy_eV": -513905.5154164748, "stress_GPa": [[0.3938, 0.1024, -0.9756], [0.1024, 0.3202, 0.3926], [-0.9756, 0.3926, -0.8931]], "total_site_moment_bohr_magnetons": 194.19, "start_made_by": "relaxation in the learned potential PET-OMat", "start_angstrom": {"symbols": ["Co", "Co", "Co", "Co", "Co", "Co", "Co", "Co", "Co", "Co", "Co", "Co", "Co", "Co", "Co", "Co", "Co", "Co", "Co", "Co", "Co", "Co", "Co", "Co", "Co", "Co", "Co", "Co", "Co", "Co", "Co", "Co", "Co", "Co", "Co", "Co", "Co", "Co", "Co", "Co", "Co", "Co", "Co", "Co", "Co", "Co", "Co", "Co", "Co", "Co", "Co", "Co", "Co", "Co", "Co", "Co", "Co", "Co", "Co", "Co", "Co", "Co", "Co", "Co", "Co", "Co", "Co", "Co", "Co", "Co", "Co", "Co", "Co", "Co", "Co", "Co", "Co", "Co", "Co", "Co", "Co", "Co", "Co", "Co", "Co", "Co", "Co", "Co", "Co", "Co", "Co", "Co", "Co", "Co", "Co", "Co", "Co", "Co", "Co", "Co", "P"], "cell": [[7.453895, -2.484632, 0.0], [2.484632, 7.453895, 0.0], [0.041411, -0.082821, 18.012229]], "positions": [[8.064223, 2.746686, 14.391253], [2.602034, 2.314298, 14.654587], [2.883966, 4.626003, 14.454858], [4.967543, 2.548066, 14.389651], [7.809548, -0.372378, 14.591791], [8.936557, 3.631305, 16.367788], [3.955689, 3.611068, 16.355787], [6.466344, 1.188582, 16.141741], [1.448309, 1.072911, 16.400314], [1.462167, 3.65151, 16.307652], [2.645246, 7.426643, 0.069805], [7.602161, 0.009389, 0.018879], [7.603984, 2.476416, 0.022899], [2.64637, 2.45258, 0.040985], [2.663174, 4.949859, 0.053666], [1.37712, 1.213406, 1.798935], [1.391712, 3.730957, 1.717245], [8.865015, 3.709085, 1.808364], [3.900611, 3.685109, 1.781387], [6.365401, 1.248619, 1.83376], [2.548179, 2.481486, 3.450727], [2.668137, 4.855002, 3.517445], [2.571676, 7.434043, 3.637639], [7.62095, 0.045053, 3.4756], [7.683766, 2.504537, 3.540327], [2.566406, 5.799646, 12.462269], [6.940228, -0.792205, 12.475945], [6.474897, 2.949489, 12.444965], [8.639338, 1.215664, 12.593708], [3.145254, 2.283063, 12.451917], [6.796032, 1.052029, 10.805504], [1.308829, 2.034703, 10.774231], [8.292043, 2.996593, 10.751412], [2.800662, 4.015959, 10.735729], [7.299945, -2.429802, 10.712363], [8.524802, 1.275448, 9.010008], [3.048845, 2.266234, 9.001265], [2.587222, 5.753809, 9.002159], [7.028915, -0.677, 9.01505], [6.562569, 2.789709, 9.008214], [2.807122, 4.011268, 7.262746], [4.82098, 2.547203, 7.337073], [6.815996, 1.043157, 7.218971], [1.315406, 2.044244, 7.2333], [8.296933, 2.994526, 7.258653], [6.962037, -0.76054, 5.510407], [6.512814, 2.830999, 5.535186], [8.598062, 1.250138, 5.404249], [3.157665, 2.22602, 5.586655], [2.597237, 5.817232, 5.572513], [2.669979, -0.081484, 14.56707], [7.562296, 4.988943, 14.636147], [5.071015, -0.182876, 14.554843], [2.546488, 7.190797, 14.425994], [5.23844, 4.962913, 14.5846], [3.959356, 1.144042, 16.287217], [6.417228, -1.346932, 16.32588], [3.918561, 6.090533, 16.270229], [6.422564, 3.627752, 16.265832], [6.389417, 6.143378, 16.406432], [5.157057, 2.450344, 0.016897], [5.115545, 4.942175, 0.05179], [2.646525, -0.010795, 0.071052], [7.608387, 4.930735, 0.044644], [5.17719, 0.012223, 0.019168], [6.351494, 3.687662, 1.79826], [6.374937, 6.219849, 1.719632], [3.909771, 1.231374, 1.800692], [6.379521, -1.265815, 1.770598], [3.876621, 6.210088, 1.841866], [7.519635, 4.97474, 3.449391], [5.155385, -0.104273, 3.518393], [5.059601, 2.461677, 3.646009], [5.140355, 5.009284, 3.47371], [2.717046, 0.015927, 3.527921], [4.964256, 0.814157, 12.391059], [4.47522, 4.260417, 12.493932], [1.543981, 0.385927, 12.563415], [3.626832, -1.260199, 12.634232], [8.099433, 4.695212, 12.448969], [4.313843, 6.036398, 10.809942], [6.277414, 4.556461, 10.736404], [3.277957, 0.520597, 10.754786], [5.273865, -0.963312, 10.736999], [4.806699, 2.558757, 10.685298], [3.550431, -1.193063, 8.995035], [8.028409, 4.749591, 9.001045], [5.066715, 0.783893, 9.014719], [4.543939, 4.304722, 8.998575], [1.582854, 0.30501, 8.998452], [5.293235, -0.957663, 7.26674], [7.303599, -2.421875, 7.326439], [4.332883, 6.018148, 7.204921], [6.288576, 4.53006, 7.236101], [3.326205, 0.516504, 7.252937], [4.486163, 4.209462, 5.512873], [1.543743, 0.353183, 5.522811], [3.633448, -1.229455, 5.401644], [8.122212, 4.704036, 5.585961], [5.084692, 0.850306, 5.57838], [6.642104, 1.182021, 13.757259]]}, "relaxed_by_dft_angstrom": {"symbols": ["Co", "Co", "Co", "Co", "Co", "Co", "Co", "Co", "Co", "Co", "Co", "Co", "Co", "Co", "Co", "Co", "Co", "Co", "Co", "Co", "Co", "Co", "Co", "Co", "Co", "Co", "Co", "Co", "Co", "Co", "Co", "Co", "Co", "Co", "Co", "Co", "Co", "Co", "Co", "Co", "Co", "Co", "Co", "Co", "Co", "Co", "Co", "Co", "Co", "Co", "Co", "Co", "Co", "Co", "Co", "Co", "Co", "Co", "Co", "Co", "Co", "Co", "Co", "Co", "Co", "Co", "Co", "Co", "Co", "Co", "Co", "Co", "Co", "Co", "Co", "Co", "Co", "Co", "Co", "Co", "Co", "Co", "Co", "Co", "Co", "Co", "Co", "Co", "Co", "Co", "Co", "Co", "Co", "Co", "Co", "Co", "Co", "Co", "Co", "Co", "P"], "cell": [[7.453895, -2.484632, 0.0], [2.484632, 7.453895, 0.0], [0.041411, -0.082821, 18.012229]], "positions": [[8.036062, 2.7559, 14.382936], [2.602771, 2.30331, 14.636071], [2.873665, 4.637986, 14.467144], [4.94156, 2.530224, 14.399435], [7.780463, -0.397596, 14.629618], [8.948299, 3.624227, 16.350177], [3.960511, 3.609352, 16.352197], [6.453075, 1.201599, 16.166666], [1.443743, 1.05012, 16.39259], [1.456061, 3.633712, 16.303417], [2.636812, 7.417415, 0.072061], [7.602846, 0.004843, 0.017044], [7.603002, 2.476925, 0.027468], [2.642283, 2.453012, 0.044977], [2.661381, 4.948021, 0.057429], [1.366365, 1.215597, 1.797742], [1.383841, 3.729823, 1.711045], [8.857568, 3.708751, 1.807034], [3.888176, 3.68425, 1.778309], [6.35935, 1.250655, 1.833352], [2.543022, 2.480668, 3.456581], [2.661617, 4.854249, 3.519289], [2.554304, 7.441974, 3.638237], [7.619385, 0.041569, 3.469065], [7.663706, 2.502171, 3.532549], [2.547576, 5.796948, 12.468393], [6.944753, -0.78551, 12.472686], [6.476001, 2.930431, 12.418167], [8.638197, 1.215951, 12.565593], [3.143411, 2.302865, 12.438332], [6.795202, 1.044261, 10.790597], [1.31396, 2.041115, 10.774324], [8.291954, 2.993844, 10.749564], [2.804719, 4.02294, 10.728357], [7.300225, -2.426656, 10.712979], [8.533138, 1.2726, 9.004767], [3.052693, 2.270684, 8.99964], [2.591236, 5.760781, 9.002391], [7.035606, -0.678268, 9.009798], [6.567658, 2.788543, 9.003719], [2.816015, 4.011192, 7.266316], [4.826837, 2.544519, 7.340607], [6.826028, 1.041594, 7.21137], [1.324576, 2.041536, 7.23205], [8.305892, 2.996376, 7.262526], [6.969504, -0.759151, 5.509861], [6.529331, 2.819239, 5.543086], [8.617001, 1.25394, 5.404431], [3.159914, 2.229227, 5.584913], [2.598321, 5.817787, 5.576493], [2.656917, -0.104183, 14.579132], [7.611231, 5.018079, 14.640096], [5.069811, -0.128513, 14.598496], [2.579344, 7.177693, 14.438979], [5.268278, 4.932622, 14.596569], [3.947816, 1.163398, 16.292602], [6.406829, -1.350528, 16.335361], [3.920588, 6.069919, 16.278837], [6.434887, 3.63097, 16.256934], [6.389287, 6.152602, 16.41073], [5.148236, 2.456176, 0.026016], [5.117562, 4.94497, 0.055588], [2.635612, -0.015144, 0.075232], [7.605679, 4.935136, 0.048493], [5.164744, 0.020385, 0.026904], [6.344527, 3.689585, 1.797052], [6.369692, 6.218293, 1.718017], [3.900921, 1.232286, 1.80224], [6.369912, -1.266674, 1.763963], [3.866308, 6.208531, 1.845219], [7.516542, 4.97494, 3.453588], [5.153045, -0.104071, 3.519063], [5.042536, 2.469743, 3.645476], [5.139602, 5.003198, 3.466678], [2.697456, 0.013316, 3.518524], [4.948507, 0.810853, 12.375109], [4.479758, 4.278392, 12.502569], [1.56332, 0.385408, 12.567942], [3.625007, -1.249054, 12.639079], [8.082061, 4.699189, 12.451812], [4.316889, 6.039038, 10.812508], [6.278075, 4.562459, 10.739612], [3.28347, 0.522964, 10.748225], [5.276595, -0.964361, 10.736077], [4.809498, 2.562525, 10.676043], [3.559149, -1.198657, 8.992243], [8.033448, 4.753424, 9.00181], [5.063525, 0.785256, 9.007883], [4.551917, 4.30985, 8.994687], [1.588463, 0.298728, 8.997424], [5.301234, -0.962864, 7.268551], [7.311064, -2.424892, 7.326951], [4.342473, 6.017171, 7.199307], [6.2975, 4.528397, 7.233876], [3.335446, 0.516383, 7.252925], [4.495202, 4.209767, 5.514345], [1.559569, 0.344783, 5.528929], [3.652428, -1.226677, 5.399258], [8.12479, 4.704508, 5.581614], [5.085118, 0.851096, 5.583203], [6.651758, 1.187412, 13.735606]]}}, {"cell": "Σ5(100) twist boundary with one P", "site": "interstitial, with the grains slid, 9 neighbours at 2.16–2.43 Å and the next at 2.96", "energy_from_the_grain_eV": -0.573, "dft_version": "0.2.0", "k_mesh": [4, 4, 2], "energy_eV": -513905.51095647376, "stress_GPa": [[0.4456, 0.1088, -0.6948], [0.1088, 0.4075, 0.4252], [-0.6948, 0.4252, -0.9405]], "total_site_moment_bohr_magnetons": 194.17, "start_made_by": "relaxation in the learned potential PET-OMat", "start_angstrom": {"symbols": ["Co", "Co", "Co", "Co", "Co", "Co", "Co", "Co", "Co", "Co", "Co", "Co", "Co", "Co", "Co", "Co", "Co", "Co", "Co", "Co", "Co", "Co", "Co", "Co", "Co", "Co", "Co", "Co", "Co", "Co", "Co", "Co", "Co", "Co", "Co", "Co", "Co", "Co", "Co", "Co", "Co", "Co", "Co", "Co", "Co", "Co", "Co", "Co", "Co", "Co", "Co", "Co", "Co", "Co", "Co", "Co", "Co", "Co", "Co", "Co", "Co", "Co", "Co", "Co", "Co", "Co", "Co", "Co", "Co", "Co", "Co", "Co", "Co", "Co", "Co", "Co", "Co", "Co", "Co", "Co", "Co", "Co", "Co", "Co", "Co", "Co", "Co", "Co", "Co", "Co", "Co", "Co", "Co", "Co", "Co", "Co", "Co", "Co", "Co", "Co", "P"], "cell": [[7.453895, -2.484632, 0.0], [2.484632, 7.453895, 0.0], [0.041411, -0.082821, 18.012229]], "positions": [[7.856663, 2.704781, 14.417879], [2.747153, 2.724451, 14.563543], [2.852347, 5.075162, 14.604313], [5.219012, 2.616389, 14.470367], [7.749757, 0.1811, 14.572949], [8.998655, 3.902891, 16.257851], [4.049207, 3.883008, 16.323403], [6.533124, 1.441346, 16.229625], [1.551945, 1.404252, 16.222546], [1.534577, 3.924246, 16.297223], [2.765322, 7.705157, 0.002813], [7.715893, 0.271389, 0.010373], [7.706901, 2.763071, -0.010168], [2.732088, 2.730413, 0.008171], [2.767838, 5.240751, -0.004791], [1.494695, 1.498274, 1.798432], [1.493391, 4.025239, 1.721982], [8.943074, 3.975163, 1.731785], [4.011276, 3.974582, 1.711264], [6.45808, 1.552104, 1.755398], [2.717281, 2.84261, 3.436897], [2.833052, 5.200955, 3.442292], [2.616882, 7.618584, 3.494677], [7.622653, 0.36524, 3.390544], [7.837005, 2.793842, 3.624252], [2.438607, 5.561801, 12.467358], [6.847475, -0.977244, 12.640819], [6.446465, 2.511373, 12.488426], [8.512665, 1.044709, 12.581251], [2.993673, 1.93927, 12.475806], [6.716054, 0.752551, 10.82465], [1.211085, 1.762173, 10.836506], [8.192546, 2.725259, 10.74029], [2.722083, 3.747201, 10.785355], [7.188943, -2.675699, 10.768269], [8.443996, 0.966808, 9.023204], [2.946212, 1.985339, 9.021078], [2.487485, 5.49885, 9.052182], [6.962836, -0.963872, 9.023049], [6.454286, 2.520797, 9.077186], [2.716611, 3.744345, 7.311953], [4.745783, 2.320438, 7.394181], [6.716067, 0.755046, 7.270683], [1.22797, 1.688975, 7.139937], [8.155118, 2.740504, 7.393508], [6.619636, -0.990772, 5.373711], [6.400365, 2.556302, 5.578257], [8.391633, 1.111796, 5.52195], [3.238867, 2.116665, 5.58647], [2.359173, 5.451787, 5.632205], [2.887776, 0.225233, 14.421309], [7.721782, 5.206898, 14.562825], [5.336525, 0.101819, 14.606488], [2.737144, 7.58993, 14.478762], [5.264794, 5.152834, 14.566339], [4.025702, 1.421594, 16.257863], [6.535791, -1.087998, 16.332645], [4.052063, 6.413534, 16.232503], [6.520424, 3.884947, 16.209617], [6.5028, 6.409675, 16.294254], [5.242827, 2.743838, -0.008798], [5.234752, 5.237485, -0.002421], [2.746639, 0.286907, 0.003148], [7.697417, 5.202666, -0.007266], [5.244302, 0.27392, -0.006316], [6.468059, 3.969066, 1.80491], [6.463389, 6.490134, 1.713075], [3.986728, 1.515383, 1.753898], [6.469851, -1.008281, 1.689069], [4.013044, 6.498901, 1.762152], [7.653271, 5.262823, 3.464302], [5.269752, 0.172002, 3.43614], [5.178815, 2.683876, 3.590593], [5.214045, 5.259764, 3.467236], [2.897658, 0.286329, 3.56305], [4.927175, 0.598369, 12.470712], [4.359123, 3.991208, 12.632938], [1.474552, 0.0271, 12.498233], [3.546788, -1.430712, 12.580378], [7.967678, 4.425192, 12.472395], [4.225346, 5.735242, 10.831535], [6.180972, 4.255816, 10.843204], [3.218168, 0.253686, 10.737599], [5.221631, -1.208485, 10.795451], [4.69348, 2.284996, 10.76958], [3.475187, -1.469844, 9.059009], [7.9382, 4.50279, 9.055868], [4.9774, 0.52336, 9.043349], [4.455783, 4.01065, 9.078374], [1.475371, 0.041635, 9.034549], [5.230754, -1.220553, 7.344651], [7.197311, -2.714343, 7.27515], [4.23609, 5.706803, 7.378568], [6.205851, 4.279328, 7.267942], [3.22377, 0.239344, 7.286816], [4.430902, 4.170125, 5.450426], [1.583298, -0.516021, 5.405307], [3.786825, -1.400451, 5.402456], [7.98091, 4.363951, 5.576304], [4.965481, 0.66355, 5.631168], [1.330385, 1.532313, 4.756729]]}, "relaxed_by_dft_angstrom": {"symbols": ["Co", "Co", "Co", "Co", "Co", "Co", "Co", "Co", "Co", "Co", "Co", "Co", "Co", "Co", "Co", "Co", "Co", "Co", "Co", "Co", "Co", "Co", "Co", "Co", "Co", "Co", "Co", "Co", "Co", "Co", "Co", "Co", "Co", "Co", "Co", "Co", "Co", "Co", "Co", "Co", "Co", "Co", "Co", "Co", "Co", "Co", "Co", "Co", "Co", "Co", "Co", "Co", "Co", "Co", "Co", "Co", "Co", "Co", "Co", "Co", "Co", "Co", "Co", "Co", "Co", "Co", "Co", "Co", "Co", "Co", "Co", "Co", "Co", "Co", "Co", "Co", "Co", "Co", "Co", "Co", "Co", "Co", "Co", "Co", "Co", "Co", "Co", "Co", "Co", "Co", "Co", "Co", "Co", "Co", "Co", "Co", "Co", "Co", "Co", "Co", "P"], "cell": [[7.453895, -2.484632, 0.0], [2.484632, 7.453895, 0.0], [0.041411, -0.082821, 18.012229]], "positions": [[7.862214, 2.694063, 14.4187], [2.761139, 2.751524, 14.559202], [2.874919, 5.101472, 14.600385], [5.212486, 2.607781, 14.477883], [7.761585, 0.146817, 14.581979], [9.002758, 3.904635, 16.260427], [4.05555, 3.885652, 16.325397], [6.539813, 1.439576, 16.231356], [1.558671, 1.402533, 16.214033], [1.544854, 3.927821, 16.299975], [2.765882, 7.698961, -0.001394], [7.722863, 0.270093, 0.003119], [7.710973, 2.762667, -0.011052], [2.732356, 2.742141, 0.003041], [2.765843, 5.247024, -0.003893], [1.497566, 1.510728, 1.781737], [1.497368, 4.02855, 1.721682], [8.940597, 3.977299, 1.730842], [4.007037, 3.979109, 1.709508], [6.458836, 1.55079, 1.750264], [2.733007, 2.872207, 3.439741], [2.842595, 5.246402, 3.444416], [2.61591, 7.633176, 3.46075], [7.618492, 0.339011, 3.371414], [7.821558, 2.783847, 3.627886], [2.410412, 5.565186, 12.470694], [6.848731, -0.974491, 12.635348], [6.457924, 2.48788, 12.482643], [8.514234, 1.0595, 12.574188], [2.961219, 1.936084, 12.472081], [6.709877, 0.751867, 10.826133], [1.205357, 1.755939, 10.834625], [8.188005, 2.72517, 10.73259], [2.716052, 3.748697, 10.780883], [7.184683, -2.679913, 10.763003], [8.439468, 0.963, 9.032252], [2.939044, 1.990182, 9.020725], [2.48224, 5.497341, 9.055716], [6.960029, -0.972423, 9.030257], [6.446617, 2.51182, 9.07994], [2.708991, 3.747889, 7.323749], [4.748572, 2.334539, 7.393714], [6.698084, 0.742949, 7.277736], [1.21096, 1.684961, 7.158394], [8.149894, 2.727447, 7.401915], [6.613868, -0.958323, 5.37407], [6.424354, 2.543483, 5.590594], [8.368591, 1.094317, 5.568145], [3.203156, 2.153821, 5.618463], [2.358504, 5.397394, 5.639074], [2.890253, 0.216326, 14.424564], [7.738423, 5.232589, 14.560554], [5.356727, 0.125913, 14.603858], [2.732109, 7.58231, 14.487458], [5.277108, 5.121938, 14.575502], [4.031824, 1.424004, 16.260775], [6.540599, -1.084722, 16.33781], [4.058175, 6.41113, 16.238926], [6.527516, 3.882301, 16.202317], [6.511811, 6.409034, 16.297945], [5.24568, 2.739464, -0.008817], [5.24763, 5.226684, -0.00457], [2.75094, 0.285785, -0.001021], [7.695589, 5.208332, -0.010941], [5.241503, 0.281295, -0.005841], [6.470749, 3.967351, 1.809375], [6.465646, 6.486374, 1.707654], [3.985006, 1.515951, 1.755743], [6.468356, -1.006612, 1.683402], [4.014562, 6.506288, 1.754404], [7.66976, 5.275671, 3.478598], [5.261925, 0.189118, 3.432753], [5.180031, 2.675593, 3.592243], [5.217571, 5.236493, 3.464526], [2.863575, 0.2805, 3.525453], [4.897832, 0.603468, 12.475555], [4.357872, 3.994012, 12.629901], [1.486367, 0.002661, 12.494911], [3.547316, -1.412912, 12.574575], [7.93899, 4.42472, 12.469029], [4.221443, 5.734351, 10.831392], [6.175591, 4.25622, 10.847955], [3.210008, 0.253182, 10.724143], [5.214889, -1.205402, 10.792502], [4.684269, 2.283792, 10.765918], [3.486403, -1.475587, 9.063688], [7.93272, 4.501135, 9.061883], [4.971154, 0.527888, 9.048168], [4.460155, 4.013517, 9.082627], [1.473262, 0.017789, 9.03505], [5.235125, -1.229482, 7.338778], [7.207452, -2.733673, 7.268998], [4.259655, 5.692061, 7.352502], [6.225321, 4.28279, 7.274445], [3.229083, 0.25171, 7.287164], [4.474264, 4.16552, 5.456359], [1.579905, -0.509517, 5.419161], [3.781926, -1.395812, 5.408891], [7.994949, 4.366909, 5.588245], [4.941749, 0.67046, 5.624432], [1.332781, 1.540622, 4.7327]]}}], "run_times": ["r²SCAN equation of state in the DFT code (1 atoms): 20 s on 16 vCPUs (Intel Xeon).", "vibrations with the learned potential PET-OMat (108 atoms): 93 s on 16 vCPUs (AMD EPYC).", "search for sites, and vibrations, with the learned potential PET-OMat, 4 runs (88 to 108 atoms): 135 to 306 s each on 16 vCPUs (AMD EPYC).", "r²SCAN relaxation, 2 runs (108 atoms): 507 to 881 s each on 16 vCPUs (AMD EPYC).", "search for the boundary's structure with the learned potential PET-OMat, 3 runs (88 to 100 atoms): 51 to 63 s each on 16 vCPUs (AMD EPYC).", "r²SCAN relaxation, 12 runs (88 to 101 atoms): 666 to 5,792 s each on 60 vCPUs (AMD EPYC, Intel Xeon)."]}